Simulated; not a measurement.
{"material": "ZrNi on N-terminated diamond(110)", "family": "contacts to diamond", "design": {"semiconductor": "diamond", "face": "(110)", "contact": "ZrNi", "termination": "N"}, "name": "ZrNi on N-terminated diamond(110)", "semiconductor": "diamond", "semiconductor_face": "(110)", "contact": "ZrNi", "contact_structure": "relaxed from COD 2310219", "contact_space_group": "Cmcm", "spin": "none, so any magnetic order is left out", "terminating_element": "N", "segregated_element": null, "method": "Periodic cells of alternating semiconductor and contact, each with two interfaces and its own orientation of the contact, which takes the strain. The learned potential PET-MAD chose each cell's endings and arrangement. Our DFT code then relaxed all but the semiconductor's middle in r²SCAN (PAW, 480 eV). A barrier joins r²SCAN's Fermi level to the bulk's HSE06 band edges through the electrostatic potential in that middle, with spin–orbit coupling in the valence edge. It and the interface energy are means of the cell's two interfaces. The interface energy is against the bulk semiconductor and the strained contact, whose strain energy is the learned potential's, at the chemical potentials given, which are in the middle of any range that is left free, and against the pure element for any added atoms. That with no reservoir has each cell at the potentials that favour it least, of those that the two crystals allow. A relaxation has settled once its forces are under 0.12 eV/Å and the next step promises under 0.03 eV, or once they are under 0.35 eV/Å and two steps have gained under 0.03 eV.", "check_against_measurements": {"summary": "This method failed its comparison with measurements on such contacts. Against published hole barriers of 38 contacts on bare or terminated diamond, it was 0.62 eV off (root mean square), and 0.31 eV too high on average. The difference between two contacts or terminations was 0.66 eV off, which ties with the 0.67 eV of predicting none. Compounds and interface energies are unchecked. That comparison came before terminated faces were made to keep their order, and a rerun of most of those cases was no better. The calculated gap is 5.30 eV, against a measured 5.47 (as quoted by Baumann and Nemanich, Journal of Applied Physics 83, 2072, 1998). So these values are this method's, and aren't known to be a real contact's.", "properties": {}}, "notes": ["every interface is clean and at 0 K; the search lets the outer 3 to 4 Å of each crystal mix, which for a reactive metal can take up most or all of the contact, as that may be only 11 Å thick", "the search is short and can miss the lowest arrangement, and the barriers have no image lowering or band bending", "the k-mesh is shifted to leave out the zone's centre, so states at a band's very edge aren't sampled; a negative barrier means that the Fermi level lies in the band, and its size is rough", "VASP supplied the band edges' small steps from the k-mesh to the true extrema, and the spin–orbit shift", "each face has one terminating atom for each of its outer atoms, and the search favoured arrangements that keep that layer on it under the contact"], "electron_barrier_eV": 2.56, "hole_barrier_eV": 2.74, "hse06_band_gap_eV": 5.3, "interface_energy_J_per_m2": 4.71, "interface_energy_with_no_reservoir_J_per_m2": 4.78, "values_are": "means over the cells", "cells_without_a_result": 0, "barrier_standard_error_eV": 0.09, "barrier_standard_error_is": "from the 0.17 eV by which such a contact's cells usually scatter", "chemical_potentials_against_the_elements_eV": {"C": 0.0, "Zr": -0.46, "Ni": -0.46}, "cells": [{"contact_face": "(111)", "contact_strains_percent": [4.2, -3.9], "area_angstrom2": 53.8, "formula": "C168N24Ni22Zr24", "electron_barrier_eV": 2.44, "hole_barrier_eV": 2.85, "interface_energy_J_per_m2": 4.66, "k_mesh": [6, 4, 1], "largest_force_eV_per_angstrom": 0.34, "relaxation_settled": true, "thickest_mixed_layer_angstrom": 0.0, "contact_atoms": 46, "contact_atoms_over_3.6_angstrom_from_the_semiconductors": 34, "structure_from_the_learned_potential": {"lattice_angstrom": [[-5.035, 0.0, 0.0], [-2.518, -10.682, 0.0], [0.89, -1.676, 34.643]], "species": ["Ni", "Zr", "Zr", "Ni", "Zr", "Zr", "Ni", "Ni", "Ni", "Ni", "Zr", "Zr", "Zr", "Zr", "Ni", "Ni", "N", "N", "N", "N", "N", "N", "N", "N", "N", "N", "N", "N", "C", "C", "C", "C", "C", "C", "C", "C", "C", "C", "C", "C", "C", "C", "C", "C", "C", "C", "C", "C", "C", "C", "C", "C", "C", "C", "C", "C", "C", "C", "C", "C", "C", "C", "C", "C", "C", "C", "C", "C", "C", "C", "C", "C", "C", "C", "C", "C", "C", "C", "C", "C", "C", "C", "C", "C", "C", "C", "C", "C", "C", "C", "C", "C", "C", "C", "C", "C", "C", "C", "C", "C", "C", "C", "C", "C", "C", "C", "C", "C", "C", "C", "C", "C", "C", "C", "C", "C", "C", "C", "C", "C", "C", "C", "C", "C", "C", "C", "C", "C", "C", "C", "C", "C", "C", "C", "C", "C", "C", "C", "C", "C", "C", "C", "C", "C", "C", "C", "C", "C", "C", "C", "C", "C", "C", "C", "C", "C", "C", "C", "C", "C", "C", "C", "C", "C", "C", "C", "C", "C", "C", "C", "C", "C", "C", "C", "C", "C", "C", "C", "C", "C", "C", "C", "C", "C", "C", "C", "C", "C", "C", "C", "C", "C", "C", "C", "C", "C", "N", "N", "N", "N", "N", "N", "N", "N", "N", "N", "N", "N", "Ni", "Zr", "Zr", "Zr", "Zr", "Ni", "Ni", "Ni", "Zr", "Zr", "Zr", "Zr", "Ni", "Ni", "Ni", "Ni", "Zr", "Zr", "Zr", "Zr", "Ni", "Ni", "Ni", "Ni", "Zr", "Zr", "Zr", "Zr", "Ni", "Ni"], "cartesian_positions_angstrom": [[-3.808, -6.853, -15.324], [-6.33, -7.445, -15.363], [-2.469, -2.058, -15.35], [-5.022, -1.506, -15.243], [-3.751, -9.638, -14.816], [-4.646, -4.289, -14.711], [-2.156, -4.878, -14.831], [-6.323, -10.189, -14.278], [-5.642, -6.147, -13.319], [-1.949, -0.886, -13.218], [-3.072, -6.699, -12.612], [-4.433, -1.536, -12.449], [-1.799, -3.597, -12.452], [-5.57, -8.682, -12.315], [-3.026, -9.738, -12.264], [-4.297, -4.513, -11.994], [-2.172, -7.468, -10.776], [-0.768, -2.453, -10.762], [-4.107, -9.501, -10.748], [-4.685, -0.156, -10.706], [-4.075, -6.045, -10.686], [-5.523, -3.784, -10.69], [-3.003, -3.73, -10.695], [-3.384, -2.446, -10.675], [-6.36, -6.344, -10.608], [-5.077, -7.027, -10.59], [-4.965, -10.607, -10.572], [-6.209, -9.891, -10.528], [-2.474, -8.082, -9.492], [-1.087, -1.737, -9.491], [-3.794, -8.848, -9.482], [-2.703, -4.495, -9.45], [-4.876, -0.867, -9.426], [-3.95, -5.355, -9.423], [-3.601, -1.759, -9.41], [-5.228, -4.478, -9.418], [-1.415, -5.404, -9.407], [-2.363, -0.842, -9.399], [-5.032, -7.978, -9.365], [-6.269, -8.948, -9.347], [-1.246, -2.66, -8.224], [-2.544, -3.562, -8.209], [-5.078, -3.561, -8.2], [-3.757, -2.676, -8.197], [-2.55, -7.144, -8.199], [-3.732, -9.774, -8.191], [-7.488, -10.659, -8.181], [-3.846, -6.256, -8.183], [-6.367, -6.248, -8.151], [-4.955, -10.672, -8.145], [-5.091, -7.128, -8.133], [-6.234, -9.797, -8.124], [-3.768, -1.783, -6.935], [-1.245, -1.783, -6.935], [-2.533, -4.455, -6.932], [-5.017, -0.886, -6.929], [-5.051, -4.459, -6.924], [-3.794, -5.35, -6.924], [-3.766, -8.896, -6.918], [-1.291, -5.344, -6.91], [-2.49, -0.895, -6.91], [-2.528, -8.018, -6.919], [-6.283, -8.905, -6.886], [-5.042, -8.011, -6.889], [-2.523, -3.56, -5.673], [-1.258, -2.669, -5.674], [-3.775, -2.668, -5.681], [-3.773, -9.798, -5.667], [-5.039, -3.56, -5.672], [-2.524, -7.123, -5.662], [-7.549, -10.689, -5.66], [-6.301, -6.232, -5.655], [-5.03, -10.686, -5.658], [-3.786, -6.228, -5.654], [-5.038, -7.123, -5.649], [-6.294, -9.794, -5.643], [-2.522, -4.449, -4.408], [-5.042, -4.449, -4.408], [-5.036, -0.893, -4.402], [-5.031, -8.016, -4.402], [-2.52, -0.89, -4.405], [-1.262, -1.782, -4.405], [-3.774, -8.908, -4.408], [-1.265, -5.335, -4.407], [-2.52, -8.018, -4.404], [-3.777, -1.788, -4.415], [-3.781, -5.33, -4.405], [-6.292, -8.901, -4.397], [0.0, 0.0, -3.147], [-1.259, -2.67, -3.147], [-2.518, -7.121, -3.147], [-3.777, -9.792, -3.147], [-2.518, 0.0, -3.147], [-3.777, -2.67, -3.147], [-5.036, -7.121, -3.147], [-6.294, -9.792, -3.147], [-5.036, -3.561, -3.147], [-6.294, -6.231, -3.147], [-2.518, -3.561, -3.147], [-3.777, -6.231, -3.147], [-6.294, -8.902, -1.888], [-5.036, -0.89, -1.888], [-1.259, -5.341, -1.888], [-2.518, -8.011, -1.888], [-3.777, -8.902, -1.888], [-2.518, -0.89, -1.888], [-3.777, -5.341, -1.888], [-5.036, -8.011, -1.888], [-3.777, -1.78, -1.888], [-5.036, -4.451, -1.888], [-1.259, -1.78, -1.888], [-2.518, -4.451, -1.888], [-5.036, -7.121, -0.629], [-6.294, -9.792, -0.629], [-5.036, -3.561, -0.629], [-6.294, -6.231, -0.629], [-2.518, -7.121, -0.629], [-3.777, -9.792, -0.629], [-2.518, -3.561, -0.629], [-3.777, -6.231, -0.629], [-2.518, 0.0, -0.629], [-3.777, -2.67, -0.629], [0.0, 0.0, -0.629], [-1.259, -2.67, -0.629], [-3.777, -5.341, 0.629], [-5.036, -8.011, 0.629], [-3.777, -1.78, 0.629], [-5.036, -4.451, 0.629], [-6.294, -5.341, 0.629], [-2.518, -8.011, 0.629], [-1.259, -1.78, 0.629], [-2.518, -4.451, 0.629], [-3.777, -8.902, 0.629], [-2.518, -0.89, 0.629], [-6.294, -8.902, 0.629], [-5.036, -0.89, 0.629], [-2.518, -3.561, 1.888], [-3.777, -6.231, 1.888], [-2.518, 0.0, 1.888], [-3.777, -2.67, 1.888], [-5.036, -3.561, 1.888], [-6.294, -6.231, 1.888], [0.0, 0.0, 1.888], [-1.259, -2.67, 1.888], [-2.518, -7.121, 1.888], [-3.777, -9.792, 1.888], [-5.036, -7.121, 1.888], [-6.294, -9.792, 1.888], [-1.259, -1.78, 3.147], [-2.518, -4.451, 3.147], [-3.777, -8.902, 3.147], [-2.518, -0.89, 3.147], [-3.777, -1.78, 3.147], [-5.036, -4.451, 3.147], [-6.294, -8.902, 3.147], [-5.036, -0.89, 3.147], [-1.259, -5.341, 3.147], [-2.518, -8.011, 3.147], [-3.777, -5.341, 3.147], [-5.036, -8.011, 3.147], [-2.504, -3.554, 4.38], [-1.266, -2.664, 4.393], [-6.266, -6.236, 4.395], [-3.762, -6.234, 4.402], [-5.067, -10.684, 4.404], [-5.027, -3.55, 4.415], [-2.503, -7.128, 4.408], [-6.307, -9.792, 4.419], [-3.786, -2.675, 4.411], [-2.535, -10.687, 4.421], [-5.027, -7.122, 4.42], [-3.794, -9.796, 4.415], [-2.464, -4.448, 5.606], [-6.222, -5.328, 5.635], [-1.307, -1.778, 5.644], [-3.709, -5.332, 5.649], [-2.594, -0.905, 5.653], [-2.483, -8.027, 5.67], [-5.101, -0.906, 5.683], [-6.316, -8.924, 5.697], [-3.814, -8.895, 5.69], [-4.997, -4.441, 5.688], [-3.818, -1.804, 5.695], [-5.026, -8.009, 5.702], [-2.503, -3.607, 6.84], [-3.611, -6.228, 6.863], [-2.331, -7.114, 6.866], [-1.263, -2.635, 6.884], [-6.145, -6.17, 6.888], [-2.66, -0.055, 6.907], [-3.962, -9.79, 6.925], [-2.69, -10.674, 6.92], [-6.46, -9.838, 6.963], [-4.874, -7.072, 6.959], [-3.746, -2.743, 6.973], [-5.071, -3.516, 7.012], [-2.5, -4.546, 8.012], [-3.488, -5.496, 8.079], [-6.258, -5.25, 8.095], [-2.59, -0.986, 8.107], [-1.315, -1.655, 8.116], [-2.081, -7.798, 8.139], [-0.336, -0.66, 8.18], [-6.729, -9.073, 8.203], [-3.433, -2.101, 8.22], [-4.242, -9.079, 8.22], [-4.542, -7.74, 8.258], [-5.372, -4.17, 8.317], [-3.055, -9.769, 9.592], [-3.122, -6.733, 9.73], [-4.454, -1.416, 9.904], [-1.946, -3.389, 9.895], [-5.549, -8.869, 10.002], [-4.555, -4.135, 10.276], [-2.924, -5.225, 11.799], [-6.747, -10.522, 11.863], [-5.446, -5.939, 12.023], [-1.679, -0.533, 12.017], [-2.87, -8.164, 12.384], [-3.901, -2.826, 12.586], [-1.354, -3.338, 12.488], [-5.377, -8.614, 12.772], [-3.708, -9.936, 14.26], [-4.937, -4.595, 14.305], [-2.387, -5.168, 14.402], [-6.212, -10.541, 14.46], [-1.101, -2.077, 14.904], [-4.7, -7.372, 15.006], [-2.16, -7.981, 14.934], [-3.6, -2.589, 15.235], [-5.672, -9.243, 16.67], [-1.9, -3.926, 16.665], [-4.406, -4.445, 16.975], [-3.143, -9.768, 16.898], [-3.007, -1.343, 17.547], [-1.874, -6.712, 17.311], [-4.382, -7.23, 17.636], [-0.455, -1.94, 17.458]]}, "structure_relaxed_in_r2scan": {"lattice_angstrom": [[-5.035, 0.0, 0.0], [-2.518, -10.682, 0.0], [0.962, -1.611, 34.64]], "species": ["Ni", "Zr", "Zr", "Ni", "Zr", "Zr", "Ni", "Ni", "Ni", "Ni", "Zr", "Zr", "Zr", "Zr", "Ni", "Ni", "N", "N", "N", "N", "N", "N", "N", "N", "N", "N", "N", "N", "C", "C", "C", "C", "C", "C", "C", "C", "C", "C", "C", "C", "C", "C", "C", "C", "C", "C", "C", "C", "C", "C", "C", "C", "C", "C", "C", "C", "C", "C", "C", "C", "C", "C", "C", "C", "C", "C", "C", "C", "C", "C", "C", "C", "C", "C", "C", "C", "C", "C", "C", "C", "C", "C", "C", "C", "C", "C", "C", "C", "C", "C", "C", "C", "C", "C", "C", "C", "C", "C", "C", "C", "C", "C", "C", "C", "C", "C", "C", "C", "C", "C", "C", "C", "C", "C", "C", "C", "C", "C", "C", "C", "C", "C", "C", "C", "C", "C", "C", "C", "C", "C", "C", "C", "C", "C", "C", "C", "C", "C", "C", "C", "C", "C", "C", "C", "C", "C", "C", "C", "C", "C", "C", "C", "C", "C", "C", "C", "C", "C", "C", "C", "C", "C", "C", "C", "C", "C", "C", "C", "C", "C", "C", "C", "C", "C", "C", "C", "C", "C", "C", "C", "C", "C", "C", "C", "C", "C", "C", "C", "C", "C", "C", "C", "C", "C", "C", "C", "N", "N", "N", "N", "N", "N", "N", "N", "N", "N", "N", "N", "Ni", "Zr", "Zr", "Zr", "Zr", "Ni", "Ni", "Ni", "Zr", "Zr", "Zr", "Zr", "Ni", "Ni", "Ni", "Ni", "Zr", "Zr", "Zr", "Zr", "Ni", "Ni", "Ni", "Ni", "Zr", "Zr", "Zr", "Zr", "Ni", "Ni"], "cartesian_positions_angstrom": [[-3.766, -6.87, -15.342], [-6.28, -7.445, -15.333], [-2.452, -2.089, -15.383], [-5.004, -1.528, -15.271], [-3.658, -9.677, -14.84], [-4.692, -4.293, -14.775], [-2.202, -4.892, -14.758], [-6.219, -10.189, -14.363], [-5.638, -6.139, -13.279], [-1.916, -0.968, -13.276], [-3.035, -6.716, -12.63], [-4.378, -1.524, -12.461], [-1.769, -3.572, -12.451], [-5.548, -8.723, -12.347], [-3.036, -9.752, -12.291], [-4.256, -4.48, -12.017], [-2.171, -7.476, -10.769], [-0.78, -2.429, -10.766], [-4.102, -9.503, -10.743], [-4.696, -0.162, -10.7], [-4.078, -6.037, -10.7], [-5.488, -3.774, -10.701], [-2.985, -3.743, -10.714], [-3.366, -2.432, -10.69], [-6.361, -6.356, -10.62], [-5.063, -7.021, -10.612], [-4.967, -10.599, -10.56], [-6.219, -9.896, -10.531], [-2.472, -8.078, -9.484], [-1.09, -1.738, -9.494], [-3.801, -8.84, -9.481], [-2.695, -4.491, -9.469], [-4.876, -0.871, -9.435], [-3.946, -5.348, -9.433], [-3.6, -1.762, -9.43], [-5.222, -4.464, -9.437], [-1.411, -5.409, -9.426], [-2.364, -0.833, -9.404], [-5.042, -7.959, -9.38], [-6.271, -8.956, -9.358], [-1.244, -2.666, -8.222], [-2.542, -3.573, -8.214], [-5.074, -3.56, -8.204], [-3.751, -2.675, -8.206], [-2.558, -7.144, -8.196], [-3.73, -9.765, -8.194], [-7.487, -10.664, -8.179], [-3.84, -6.248, -8.185], [-6.369, -6.251, -8.161], [-4.952, -10.667, -8.146], [-5.084, -7.117, -8.14], [-6.233, -9.796, -8.12], [-3.754, -1.779, -6.936], [-1.247, -1.777, -6.94], [-2.524, -4.458, -6.938], [-5.013, -0.891, -6.929], [-5.054, -4.454, -6.935], [-3.795, -5.34, -6.935], [-3.769, -8.9, -6.918], [-1.283, -5.352, -6.92], [-2.487, -0.883, -6.916], [-2.531, -8.017, -6.917], [-6.287, -8.897, -6.892], [-5.042, -8.01, -6.896], [-2.518, -3.558, -5.685], [-1.249, -2.675, -5.682], [-3.77, -2.665, -5.674], [-3.767, -9.797, -5.662], [-5.031, -3.561, -5.677], [-2.524, -7.117, -5.661], [-7.54, -10.687, -5.662], [-6.304, -6.228, -5.654], [-5.027, -10.684, -5.655], [-3.781, -6.221, -5.664], [-5.038, -7.112, -5.656], [-6.288, -9.788, -5.65], [-2.519, -4.441, -4.415], [-5.039, -4.446, -4.413], [-5.037, -0.895, -4.406], [-5.032, -8.007, -4.402], [-2.514, -0.892, -4.404], [-1.259, -1.786, -4.414], [-3.775, -8.902, -4.406], [-1.264, -5.337, -4.402], [-2.517, -8.014, -4.402], [-3.775, -1.78, -4.406], [-3.778, -5.335, -4.404], [-6.289, -8.9, -4.398], [0.0, 0.0, -3.147], [-1.259, -2.67, -3.147], [-2.518, -7.121, -3.147], [-3.777, -9.792, -3.147], [-2.518, 0.0, -3.147], [-3.777, -2.67, -3.147], [-5.036, -7.121, -3.147], [-6.294, -9.792, -3.147], [-5.036, -3.561, -3.147], [-6.294, -6.231, -3.147], [-2.518, -3.561, -3.147], [-3.777, -6.231, -3.147], [-6.294, -8.902, -1.888], [-5.036, -0.89, -1.888], [-1.259, -5.341, -1.888], [-2.518, -8.011, -1.888], [-3.777, -8.902, -1.888], [-2.518, -0.89, -1.888], [-3.777, -5.341, -1.888], [-5.036, -8.011, -1.888], [-3.777, -1.78, -1.888], [-5.036, -4.451, -1.888], [-1.259, -1.78, -1.888], [-2.518, -4.451, -1.888], [-5.036, -7.121, -0.629], [-6.294, -9.792, -0.629], [-5.036, -3.561, -0.629], [-6.294, -6.231, -0.629], [-2.518, -7.121, -0.629], [-3.777, -9.792, -0.629], [-2.518, -3.561, -0.629], [-3.777, -6.231, -0.629], [-2.518, 0.0, -0.629], [-3.777, -2.67, -0.629], [0.0, 0.0, -0.629], [-1.259, -2.67, -0.629], [-3.777, -5.341, 0.629], [-5.036, -8.011, 0.629], [-3.777, -1.78, 0.629], [-5.036, -4.451, 0.629], [-6.294, -5.341, 0.629], [-2.518, -8.011, 0.629], [-1.259, -1.78, 0.629], [-2.518, -4.451, 0.629], [-3.777, -8.902, 0.629], [-2.518, -0.89, 0.629], [-6.294, -8.902, 0.629], [-5.036, -0.89, 0.629], [-2.518, -3.561, 1.888], [-3.777, -6.231, 1.888], [-2.518, 0.0, 1.888], [-3.777, -2.67, 1.888], [-5.036, -3.561, 1.888], [-6.294, -6.231, 1.888], [0.0, 0.0, 1.888], [-1.259, -2.67, 1.888], [-2.518, -7.121, 1.888], [-3.777, -9.792, 1.888], [-5.036, -7.121, 1.888], [-6.294, -9.792, 1.888], [-1.259, -1.78, 3.147], [-2.518, -4.451, 3.147], [-3.777, -8.902, 3.147], [-2.518, -0.89, 3.147], [-3.777, -1.78, 3.147], [-5.036, -4.451, 3.147], [-6.294, -8.902, 3.147], [-5.036, -0.89, 3.147], [-1.259, -5.341, 3.147], [-2.518, -8.011, 3.147], [-3.777, -5.341, 3.147], [-5.036, -8.011, 3.147], [-2.512, -3.556, 4.384], [-1.269, -2.668, 4.394], [-6.269, -6.229, 4.397], [-3.76, -6.233, 4.394], [-5.062, -10.684, 4.404], [-5.029, -3.546, 4.411], [-2.501, -7.128, 4.406], [-6.303, -9.793, 4.416], [-3.787, -2.67, 4.412], [-2.53, -10.687, 4.419], [-5.028, -7.121, 4.414], [-3.79, -9.797, 4.415], [-2.467, -4.46, 5.603], [-6.219, -5.325, 5.633], [-1.314, -1.781, 5.647], [-3.716, -5.338, 5.637], [-2.591, -0.901, 5.652], [-2.483, -8.024, 5.671], [-5.104, -0.909, 5.675], [-6.313, -8.918, 5.693], [-3.813, -8.897, 5.688], [-4.996, -4.436, 5.681], [-3.819, -1.801, 5.695], [-5.024, -8.008, 5.695], [-2.509, -3.622, 6.845], [-3.609, -6.24, 6.852], [-2.326, -7.113, 6.874], [-1.274, -2.635, 6.892], [-6.142, -6.162, 6.893], [-2.671, -0.056, 6.919], [-3.962, -9.788, 6.938], [-2.694, -10.676, 6.918], [-6.471, -9.827, 6.963], [-4.876, -7.082, 6.956], [-3.75, -2.751, 6.969], [-5.08, -3.526, 7.013], [-2.519, -4.558, 8.009], [-3.508, -5.506, 8.054], [-6.265, -5.258, 8.098], [-2.595, -0.996, 8.109], [-1.307, -1.657, 8.113], [-2.104, -7.78, 8.136], [-0.33, -0.669, 8.176], [-6.742, -9.079, 8.203], [-3.436, -2.118, 8.226], [-4.215, -9.094, 8.226], [-4.568, -7.744, 8.25], [-5.39, -4.158, 8.331], [-3.018, -9.732, 9.642], [-3.154, -6.753, 9.728], [-4.491, -1.451, 9.945], [-1.992, -3.38, 9.899], [-5.554, -8.879, 9.983], [-4.57, -4.148, 10.282], [-2.908, -5.228, 11.825], [-6.741, -10.528, 11.851], [-5.435, -5.962, 12.04], [-1.702, -0.533, 12.003], [-2.833, -8.203, 12.367], [-3.825, -2.834, 12.593], [-1.272, -3.369, 12.461], [-5.318, -8.66, 12.767], [-3.659, -9.923, 14.277], [-4.884, -4.592, 14.297], [-2.338, -5.169, 14.408], [-6.176, -10.492, 14.467], [-1.047, -2.052, 14.86], [-4.654, -7.365, 14.98], [-2.111, -7.953, 14.954], [-3.542, -2.554, 15.226], [-5.597, -9.225, 16.679], [-1.84, -3.881, 16.643], [-4.349, -4.386, 16.961], [-3.069, -9.729, 16.906], [-2.907, -1.306, 17.523], [-1.757, -6.674, 17.344], [-4.272, -7.194, 17.584], [-0.362, -1.877, 17.422]]}}, {"contact_face": "(010)", "contact_strains_percent": [5.6, -3.5], "area_angstrom2": 53.8, "formula": "C192N24Ni24Zr24", "electron_barrier_eV": 2.61, "hole_barrier_eV": 2.69, "interface_energy_J_per_m2": 4.71, "k_mesh": [6, 4, 1], "largest_force_eV_per_angstrom": 0.249, "relaxation_settled": true, "thickest_mixed_layer_angstrom": 0.0, "contact_atoms": 48, "contact_atoms_over_3.6_angstrom_from_the_semiconductors": 40, "structure_from_the_learned_potential": {"lattice_angstrom": [[-5.035, 0.0, 0.0], [-2.518, -10.682, 0.0], [1.132, 4.699, 37.735]], "species": ["Zr", "Zr", "Zr", "Zr", "Ni", "Ni", "Ni", "Ni", "Ni", "Ni", "Ni", "Ni", "Zr", "Zr", "Zr", "Zr", "N", "N", "N", "N", "N", "N", "N", "N", "N", "N", "N", "N", "C", "C", "C", "C", "C", "C", "C", "C", "C", "C", "C", "C", "C", "C", "C", "C", "C", "C", "C", "C", "C", "C", "C", "C", "C", "C", "C", "C", "C", "C", "C", "C", "C", "C", "C", "C", "C", "C", "C", "C", "C", "C", "C", "C", "C", "C", "C", "C", "C", "C", "C", "C", "C", "C", "C", "C", "C", "C", "C", "C", "C", "C", "C", "C", "C", "C", "C", "C", "C", "C", "C", "C", "C", "C", "C", "C", "C", "C", "C", "C", "C", "C", "C", "C", "C", "C", "C", "C", "C", "C", "C", "C", "C", "C", "C", "C", "C", "C", "C", "C", "C", "C", "C", "C", "C", "C", "C", "C", "C", "C", "C", "C", "C", "C", "C", "C", "C", "C", "C", "C", "C", "C", "C", "C", "C", "C", "C", "C", "C", "C", "C", "C", "C", "C", "C", "C", "C", "C", "C", "C", "C", "C", "C", "C", "C", "C", "C", "C", "C", "C", "C", "C", "C", "C", "C", "C", "C", "C", "C", "C", "C", "C", "C", "C", "C", "C", "C", "C", "C", "C", "C", "C", "C", "C", "C", "C", "C", "C", "C", "C", "C", "C", "C", "C", "C", "C", "C", "C", "C", "C", "C", "C", "N", "N", "N", "N", "N", "N", "N", "N", "N", "N", "N", "N", "Zr", "Zr", "Zr", "Zr", "Ni", "Ni", "Ni", "Ni", "Ni", "Ni", "Ni", "Ni", "Zr", "Zr", "Zr", "Zr", "Zr", "Zr", "Zr", "Zr", "Ni", "Ni", "Ni", "Ni", "Ni", "Ni", "Ni", "Ni", "Zr", "Zr", "Zr", "Zr"], "cartesian_positions_angstrom": [[-0.96, -1.108, -15.387], [-2.173, -6.448, -15.289], [-4.091, -3.761, -15.266], [-5.284, -9.095, -15.247], [-3.481, -1.078, -14.795], [-2.776, -9.122, -14.707], [-1.57, -3.787, -14.713], [-4.695, -6.416, -14.688], [-5.181, -2.256, -13.368], [-4.292, -10.605, -13.346], [-6.26, -7.725, -13.327], [-3.083, -5.178, -13.312], [-6.78, -10.394, -12.494], [-2.7, -2.537, -12.466], [-3.669, -7.721, -12.363], [-5.597, -4.994, -12.385], [-4.166, -5.963, -10.824], [-2.126, -3.875, -10.818], [-4.034, -2.446, -10.712], [-2.281, -7.343, -10.677], [-2.751, -0.064, -10.658], [-3.556, -9.66, -10.659], [-5.018, -3.423, -10.644], [-6.32, -6.404, -10.63], [-0.284, -0.035, -10.625], [-1.279, -2.745, -10.615], [-5.01, -7.084, -10.596], [-6.021, -9.696, -10.591], [-2.474, -4.519, -9.55], [-3.804, -5.304, -9.545], [-3.9, -1.74, -9.474], [-2.613, -0.897, -9.458], [-1.353, -1.798, -9.433], [-2.395, -8.04, -9.434], [-5.149, -0.846, -9.422], [-3.681, -8.886, -9.421], [-5.031, -4.42, -9.418], [-6.289, -5.402, -9.41], [-4.937, -7.988, -9.396], [-6.183, -8.922, -9.384], [-2.54, -3.567, -8.252], [-3.744, -6.226, -8.224], [-3.814, -2.666, -8.207], [-2.526, -0.012, -8.178], [-2.468, -7.122, -8.191], [-1.306, -2.667, -8.176], [-5.065, -3.554, -8.18], [-0.027, 0.009, -8.16], [-4.987, -7.12, -8.156], [-3.772, -9.783, -8.169], [-6.272, -9.804, -8.154], [-6.257, -6.235, -8.158], [-2.52, -4.44, -6.953], [-3.763, -5.327, -6.946], [-3.786, -1.782, -6.934], [-2.527, -0.895, -6.919], [-5.039, -4.443, -6.918], [-1.28, -1.783, -6.912], [-6.282, -8.895, -6.909], [-5.045, -0.899, -6.919], [-2.506, -8.005, -6.922], [-6.287, -5.336, -6.916], [-3.768, -8.894, -6.912], [-5.014, -8.007, -6.902], [-2.52, -3.557, -5.67], [-3.779, -2.669, -5.674], [-3.771, -6.227, -5.672], [-1.263, -2.673, -5.663], [-5.035, -3.556, -5.659], [-5.034, -10.682, -5.659], [-6.293, -9.795, -5.662], [-2.509, -7.116, -5.662], [-3.771, -9.795, -5.667], [-5.027, -7.116, -5.659], [-5.038, -0.005, -5.661], [-6.287, -6.226, -5.659], [-3.775, -5.338, -4.407], [-2.516, -4.456, -4.408], [-3.778, -1.782, -4.406], [-5.036, -4.452, -4.407], [-1.26, -1.786, -4.405], [-2.517, -0.895, -4.404], [-5.024, -8.011, -4.404], [-1.257, -5.342, -4.403], [-2.518, -8.013, -4.402], [-5.038, -0.894, -4.405], [-3.772, -8.911, -4.408], [-6.29, -8.9, -4.405], [0.0, 0.0, -3.147], [-1.259, -2.67, -3.147], [-2.518, -7.121, -3.147], [-3.777, -9.792, -3.147], [-2.518, 0.0, -3.147], [-3.777, -2.67, -3.147], [-5.036, -7.121, -3.147], [-6.294, -9.792, -3.147], [-5.036, -3.561, -3.147], [-6.294, -6.231, -3.147], [-2.518, -3.561, -3.147], [-3.777, -6.231, -3.147], [-6.294, -8.902, -1.888], [-5.036, -0.89, -1.888], [-1.259, -5.341, -1.888], [-2.518, -8.011, -1.888], [-3.777, -8.902, -1.888], [-2.518, -0.89, -1.888], [-3.777, -5.341, -1.888], [-5.036, -8.011, -1.888], [-3.777, -1.78, -1.888], [-5.036, -4.451, -1.888], [-1.259, -1.78, -1.888], [-2.518, -4.451, -1.888], [-5.036, -7.121, -0.629], [-6.294, -9.792, -0.629], [-5.036, -3.561, -0.629], [-6.294, -6.231, -0.629], [-2.518, -7.121, -0.629], [-3.777, -9.792, -0.629], [-2.518, -3.561, -0.629], [-3.777, -6.231, -0.629], [-2.518, 0.0, -0.629], [-3.777, -2.67, -0.629], [0.0, 0.0, -0.629], [-1.259, -2.67, -0.629], [-3.777, -5.341, 0.629], [-5.036, -8.011, 0.629], [-3.777, -1.78, 0.629], [-5.036, -4.451, 0.629], [-6.294, -5.341, 0.629], [-2.518, -8.011, 0.629], [-1.259, -1.78, 0.629], [-2.518, -4.451, 0.629], [-3.777, -8.902, 0.629], [-2.518, -0.89, 0.629], [-6.294, -8.902, 0.629], [-5.036, -0.89, 0.629], [-2.518, -3.561, 1.888], [-3.777, -6.231, 1.888], [-2.518, 0.0, 1.888], [-3.777, -2.67, 1.888], [-5.036, -3.561, 1.888], [-6.294, -6.231, 1.888], [0.0, 0.0, 1.888], [-1.259, -2.67, 1.888], [-2.518, -7.121, 1.888], [-3.777, -9.792, 1.888], [-5.036, -7.121, 1.888], [-6.294, -9.792, 1.888], [-1.259, -1.78, 3.147], [-2.518, -4.451, 3.147], [-3.777, -8.902, 3.147], [-2.518, -0.89, 3.147], [-3.777, -1.78, 3.147], [-5.036, -4.451, 3.147], [-6.294, -8.902, 3.147], [-5.036, -0.89, 3.147], [-1.259, -5.341, 3.147], [-2.518, -8.011, 3.147], [-3.777, -5.341, 3.147], [-5.036, -8.011, 3.147], [-6.289, -6.232, 4.402], [-2.521, -3.556, 4.4], [-3.786, -2.669, 4.404], [-6.293, -9.783, 4.407], [-5.029, -7.123, 4.405], [-1.262, -2.665, 4.406], [-3.781, -9.795, 4.411], [-2.52, -7.113, 4.396], [-2.525, -0.001, 4.402], [-5.043, -3.56, 4.402], [-3.779, -6.226, 4.411], [-5.034, 0.009, 4.408], [-2.52, -4.447, 5.658], [-3.788, -1.773, 5.661], [-6.297, -8.892, 5.659], [-5.03, -8.012, 5.665], [-2.523, -0.889, 5.658], [-3.77, -8.895, 5.674], [-6.29, -5.335, 5.655], [-2.516, -7.998, 5.657], [-5.04, -4.443, 5.663], [-1.262, -1.773, 5.657], [-3.779, -5.324, 5.662], [-5.041, -0.885, 5.67], [-5.043, -10.675, 6.905], [-6.288, -9.79, 6.903], [-6.283, -6.225, 6.913], [-2.537, -3.555, 6.907], [-5.044, -3.553, 6.917], [-5.022, -7.118, 6.917], [-3.801, -2.669, 6.908], [-2.512, -7.111, 6.912], [-1.274, -2.664, 6.912], [-3.781, -6.224, 6.923], [-3.772, -9.79, 6.948], [-2.528, -10.675, 6.942], [-2.554, -0.886, 8.143], [-6.258, -8.89, 8.142], [-6.275, -5.321, 8.158], [-1.315, -1.769, 8.167], [-2.547, -4.454, 8.156], [-2.468, -8.005, 8.162], [-4.986, -8.0, 8.181], [-3.813, -1.784, 8.172], [-5.049, -4.429, 8.185], [-3.773, -5.345, 8.21], [-5.06, -0.889, 8.225], [-3.748, -8.899, 8.234], [-6.29, -9.743, 9.38], [-2.532, -0.03, 9.385], [-2.388, -7.108, 9.384], [-1.399, -2.674, 9.39], [-6.198, -6.18, 9.4], [-2.618, -3.602, 9.4], [-3.877, -2.657, 9.444], [-5.153, -3.5, 9.453], [-4.936, -7.127, 9.465], [-3.664, -6.284, 9.5], [-7.524, -10.629, 9.53], [-3.822, -9.834, 9.544], [-6.295, -8.785, 10.559], [-2.529, -1.004, 10.575], [-1.548, -1.952, 10.59], [-2.244, -7.847, 10.596], [-2.529, -4.549, 10.609], [-6.255, -5.208, 10.63], [-3.806, -1.695, 10.648], [-4.998, -8.069, 10.679], [-5.307, -4.186, 10.686], [-3.409, -5.635, 10.777], [-4.68, -0.585, 10.824], [-4.125, -9.185, 10.859], [-5.708, -10.104, 12.342], [-0.777, -1.631, 12.472], [-2.15, -6.899, 12.476], [-4.292, -4.59, 12.485], [-3.23, -9.486, 13.007], [-4.721, -7.285, 13.209], [-3.368, -2.055, 13.318], [-1.8, -4.207, 13.369], [-6.379, -8.602, 14.555], [-2.021, -0.343, 14.636], [-3.276, -5.77, 14.72], [-5.027, -3.219, 14.789], [-4.547, -0.472, 15.208], [-5.788, -5.842, 15.236], [-3.843, -8.456, 15.238], [-2.508, -3.049, 15.391], [-6.401, -8.47, 17.433], [-3.254, -5.776, 17.465], [-5.084, -3.101, 17.525], [-1.973, -0.412, 17.473], [-4.492, -0.444, 18.016], [-3.883, -8.449, 18.021], [-5.771, -5.769, 18.023], [-2.573, -3.107, 18.101], [-5.465, -9.768, 19.651], [-2.313, -7.115, 19.611], [-4.156, -4.466, 19.682], [-1.024, -1.75, 19.676], [-3.546, -1.75, 20.242], [-2.945, -9.784, 20.214], [-4.838, -7.116, 20.186], [-1.638, -4.43, 20.243]]}, "structure_relaxed_in_r2scan": {"lattice_angstrom": [[-5.035, 0.0, 0.0], [-2.518, -10.682, 0.0], [0.986, 4.772, 37.697]], "species": ["Zr", "Zr", "Zr", "Zr", "Ni", "Ni", "Ni", "Ni", "Ni", "Ni", "Ni", "Ni", "Zr", "Zr", "Zr", "Zr", "N", "N", "N", "N", "N", "N", "N", "N", "N", "N", "N", "N", "C", "C", "C", "C", "C", "C", "C", "C", "C", "C", "C", "C", "C", "C", "C", "C", "C", "C", "C", "C", "C", "C", "C", "C", "C", "C", "C", "C", "C", "C", "C", "C", "C", "C", "C", "C", "C", "C", "C", "C", "C", "C", "C", "C", "C", "C", "C", "C", "C", "C", "C", "C", "C", "C", "C", "C", "C", "C", "C", "C", "C", "C", "C", "C", "C", "C", "C", "C", "C", "C", "C", "C", "C", "C", "C", "C", "C", "C", "C", "C", "C", "C", "C", "C", "C", "C", "C", "C", "C", "C", "C", "C", "C", "C", "C", "C", "C", "C", "C", "C", "C", "C", "C", "C", "C", "C", "C", "C", "C", "C", "C", "C", "C", "C", "C", "C", "C", "C", "C", "C", "C", "C", "C", "C", "C", "C", "C", "C", "C", "C", "C", "C", "C", "C", "C", "C", "C", "C", "C", "C", "C", "C", "C", "C", "C", "C", "C", "C", "C", "C", "C", "C", "C", "C", "C", "C", "C", "C", "C", "C", "C", "C", "C", "C", "C", "C", "C", "C", "C", "C", "C", "C", "C", "C", "C", "C", "C", "C", "C", "C", "C", "C", "C", "C", "C", "C", "C", "C", "C", "C", "C", "C", "N", "N", "N", "N", "N", "N", "N", "N", "N", "N", "N", "N", "Zr", "Zr", "Zr", "Zr", "Ni", "Ni", "Ni", "Ni", "Ni", "Ni", "Ni", "Ni", "Zr", "Zr", "Zr", "Zr", "Zr", "Zr", "Zr", "Zr", "Ni", "Ni", "Ni", "Ni", "Ni", "Ni", "Ni", "Ni", "Zr", "Zr", "Zr", "Zr"], "cartesian_positions_angstrom": [[-0.818, -0.977, -15.375], [-2.038, -6.318, -15.276], [-4.115, -3.79, -15.213], [-5.28, -9.089, -15.273], [-3.344, -1.188, -14.763], [-2.793, -8.931, -14.717], [-1.606, -3.59, -14.69], [-4.562, -6.497, -14.686], [-5.184, -2.149, -13.302], [-4.257, -10.534, -13.332], [-6.212, -7.673, -13.282], [-3.049, -5.12, -13.316], [-6.755, -10.325, -12.667], [-2.734, -2.459, -12.412], [-3.608, -7.718, -12.326], [-5.586, -4.946, -12.404], [-4.161, -5.947, -10.816], [-2.124, -3.872, -10.81], [-4.04, -2.488, -10.657], [-2.259, -7.31, -10.635], [-2.804, -0.252, -10.736], [-3.507, -9.482, -10.733], [-5.012, -3.442, -10.609], [-6.324, -6.362, -10.604], [-0.092, 0.148, -10.608], [-1.27, -2.752, -10.619], [-5.022, -7.057, -10.603], [-6.211, -9.897, -10.574], [-2.478, -4.506, -9.534], [-3.809, -5.299, -9.534], [-3.908, -1.767, -9.431], [-2.637, -0.949, -9.484], [-1.347, -1.79, -9.454], [-2.385, -8.018, -9.401], [-5.14, -0.827, -9.429], [-3.663, -8.831, -9.454], [-5.039, -4.41, -9.402], [-6.284, -5.392, -9.397], [-4.947, -7.99, -9.424], [-6.192, -8.948, -9.402], [-2.54, -3.562, -8.233], [-3.749, -6.226, -8.224], [-3.827, -2.672, -8.187], [-2.521, -0.019, -8.202], [-2.464, -7.113, -8.172], [-1.298, -2.66, -8.183], [-5.071, -3.552, -8.158], [-0.033, 0.018, -8.166], [-4.992, -7.124, -8.165], [-3.774, -9.774, -8.198], [-6.264, -9.812, -8.161], [-6.254, -6.237, -8.147], [-2.52, -4.451, -6.948], [-3.77, -5.335, -6.945], [-3.79, -1.782, -6.925], [-2.523, -0.896, -6.931], [-5.041, -4.446, -6.914], [-1.277, -1.781, -6.92], [-6.281, -8.905, -6.915], [-5.049, -0.89, -6.922], [-2.504, -8.01, -6.919], [-6.284, -5.339, -6.911], [-3.772, -8.897, -6.924], [-5.018, -8.01, -6.912], [-2.521, -3.562, -5.675], [-3.779, -2.671, -5.666], [-3.772, -6.231, -5.674], [-1.264, -2.673, -5.667], [-5.036, -3.561, -5.659], [-5.037, -10.684, -5.668], [-6.292, -9.793, -5.661], [-2.512, -7.121, -5.662], [-3.774, -9.794, -5.668], [-5.03, -7.121, -5.66], [-5.037, -0.003, -5.663], [-6.291, -6.229, -5.658], [-3.776, -5.34, -4.411], [-2.519, -4.452, -4.41], [-3.778, -1.781, -4.407], [-5.036, -4.451, -4.404], [-1.262, -1.782, -4.407], [-2.519, -0.892, -4.407], [-5.031, -8.012, -4.402], [-1.259, -5.341, -4.403], [-2.517, -8.012, -4.405], [-5.037, -0.892, -4.405], [-3.774, -8.904, -4.407], [-6.292, -8.902, -4.404], [0.0, 0.0, -3.147], [-1.259, -2.67, -3.147], [-2.518, -7.121, -3.147], [-3.777, -9.792, -3.147], [-2.518, 0.0, -3.147], [-3.777, -2.67, -3.147], [-5.036, -7.121, -3.147], [-6.294, -9.792, -3.147], [-5.036, -3.561, -3.147], [-6.294, -6.231, -3.147], [-2.518, -3.561, -3.147], [-3.777, -6.231, -3.147], [-6.294, -8.902, -1.888], [-5.036, -0.89, -1.888], [-1.259, -5.341, -1.888], [-2.518, -8.011, -1.888], [-3.777, -8.902, -1.888], [-2.518, -0.89, -1.888], [-3.777, -5.341, -1.888], [-5.036, -8.011, -1.888], [-3.777, -1.78, -1.888], [-5.036, -4.451, -1.888], [-1.259, -1.78, -1.888], [-2.518, -4.451, -1.888], [-5.036, -7.121, -0.629], [-6.294, -9.792, -0.629], [-5.036, -3.561, -0.629], [-6.294, -6.231, -0.629], [-2.518, -7.121, -0.629], [-3.777, -9.792, -0.629], [-2.518, -3.561, -0.629], [-3.777, -6.231, -0.629], [-2.518, 0.0, -0.629], [-3.777, -2.67, -0.629], [0.0, 0.0, -0.629], [-1.259, -2.67, -0.629], [-3.777, -5.341, 0.629], [-5.036, -8.011, 0.629], [-3.777, -1.78, 0.629], [-5.036, -4.451, 0.629], [-6.294, -5.341, 0.629], [-2.518, -8.011, 0.629], [-1.259, -1.78, 0.629], [-2.518, -4.451, 0.629], [-3.777, -8.902, 0.629], [-2.518, -0.89, 0.629], [-6.294, -8.902, 0.629], [-5.036, -0.89, 0.629], [-2.518, -3.561, 1.888], [-3.777, -6.231, 1.888], [-2.518, 0.0, 1.888], [-3.777, -2.67, 1.888], [-5.036, -3.561, 1.888], [-6.294, -6.231, 1.888], [0.0, 0.0, 1.888], [-1.259, -2.67, 1.888], [-2.518, -7.121, 1.888], [-3.777, -9.792, 1.888], [-5.036, -7.121, 1.888], [-6.294, -9.792, 1.888], [-1.259, -1.78, 3.147], [-2.518, -4.451, 3.147], [-3.777, -8.902, 3.147], [-2.518, -0.89, 3.147], [-3.777, -1.78, 3.147], [-5.036, -4.451, 3.147], [-6.294, -8.902, 3.147], [-5.036, -0.89, 3.147], [-1.259, -5.341, 3.147], [-2.518, -8.011, 3.147], [-3.777, -5.341, 3.147], [-5.036, -8.011, 3.147], [-6.292, -6.232, 4.404], [-2.522, -3.561, 4.405], [-3.781, -2.669, 4.406], [-6.293, -9.788, 4.406], [-5.031, -7.122, 4.406], [-1.262, -2.671, 4.404], [-3.778, -9.792, 4.412], [-2.518, -7.119, 4.402], [-2.52, -0.001, 4.405], [-5.038, -3.561, 4.405], [-3.776, -6.23, 4.408], [-5.036, 0.004, 4.41], [-2.52, -4.45, 5.663], [-3.782, -1.775, 5.665], [-6.294, -8.899, 5.661], [-5.029, -8.012, 5.666], [-2.518, -0.887, 5.662], [-3.77, -8.898, 5.676], [-6.292, -5.342, 5.66], [-2.513, -8.003, 5.663], [-5.038, -4.449, 5.666], [-1.264, -1.782, 5.662], [-3.776, -5.337, 5.668], [-5.042, -0.888, 5.675], [-5.042, -10.68, 6.915], [-6.288, -9.793, 6.908], [-6.281, -6.229, 6.916], [-2.535, -3.562, 6.918], [-5.042, -3.558, 6.924], [-5.017, -7.122, 6.924], [-3.798, -2.67, 6.918], [-2.508, -7.12, 6.923], [-1.274, -2.671, 6.918], [-3.774, -6.233, 6.931], [-3.769, -9.794, 6.947], [-2.523, -10.683, 6.952], [-2.556, -0.899, 8.151], [-6.255, -8.898, 8.145], [-6.265, -5.328, 8.166], [-1.311, -1.777, 8.17], [-2.545, -4.469, 8.167], [-2.465, -8.019, 8.169], [-4.991, -8.007, 8.184], [-3.817, -1.787, 8.181], [-5.04, -4.436, 8.189], [-3.772, -5.353, 8.21], [-5.062, -0.89, 8.237], [-3.751, -8.907, 8.234], [-6.285, -9.748, 9.387], [-2.528, -0.042, 9.394], [-2.383, -7.115, 9.391], [-1.389, -2.682, 9.398], [-6.196, -6.182, 9.412], [-2.612, -3.619, 9.419], [-3.87, -2.655, 9.458], [-5.145, -3.506, 9.453], [-4.934, -7.14, 9.471], [-3.658, -6.295, 9.492], [-7.521, -10.629, 9.533], [-3.819, -9.837, 9.545], [-6.293, -8.793, 10.559], [-2.516, -1.009, 10.591], [-1.547, -1.966, 10.604], [-2.248, -7.851, 10.596], [-2.531, -4.561, 10.63], [-6.252, -5.218, 10.624], [-3.803, -1.702, 10.66], [-5.006, -8.084, 10.666], [-5.299, -4.203, 10.676], [-3.406, -5.663, 10.783], [-4.672, -0.583, 10.826], [-4.137, -9.207, 10.848], [-5.66, -10.077, 12.364], [-0.752, -1.633, 12.492], [-2.187, -6.938, 12.503], [-4.305, -4.616, 12.494], [-3.164, -9.553, 13.086], [-4.727, -7.283, 13.231], [-3.368, -2.064, 13.27], [-1.79, -4.277, 13.352], [-6.351, -8.581, 14.617], [-1.996, -0.389, 14.636], [-3.284, -5.755, 14.735], [-5.048, -3.211, 14.758], [-4.513, -0.462, 15.201], [-5.786, -5.844, 15.249], [-3.814, -8.457, 15.255], [-2.525, -3.064, 15.363], [-6.404, -8.459, 17.452], [-3.272, -5.762, 17.452], [-5.096, -3.084, 17.496], [-1.984, -0.397, 17.45], [-4.504, -0.414, 18.006], [-3.887, -8.424, 18.031], [-5.779, -5.754, 18.016], [-2.587, -3.082, 18.077], [-5.446, -9.825, 19.641], [-2.362, -6.999, 19.606], [-4.14, -4.509, 19.658], [-1.069, -1.644, 19.636], [-3.597, -1.763, 20.23], [-2.936, -9.695, 20.223], [-4.887, -7.137, 20.195], [-1.625, -4.339, 20.204]]}}, {"contact_face": "(130)", "contact_strains_percent": [1.6, -6.5], "area_angstrom2": 53.8, "formula": "C180N24Ni22Zr24", "electron_barrier_eV": 2.68, "hole_barrier_eV": 2.62, "interface_energy_J_per_m2": 4.64, "k_mesh": [4, 4, 1], "largest_force_eV_per_angstrom": 0.282, "relaxation_settled": true, "thickest_mixed_layer_angstrom": 0.0, "contact_atoms": 46, "contact_atoms_over_3.6_angstrom_from_the_semiconductors": 35, "structure_from_the_learned_potential": {"lattice_angstrom": [[0.0, 7.121, 0.0], [-7.553, 0.0, 0.0], [-1.332, 2.212, 35.877]], "species": ["Ni", "Ni", "Zr", "Zr", "Zr", "Zr", "Ni", "Ni", "Ni", "Ni", "Zr", "Zr", "Zr", "Zr", "N", "N", "N", "N", "N", "N", "N", "N", "N", "N", "N", "N", "C", "C", "C", "C", "C", "C", "C", "C", "C", "C", "C", "C", "C", "C", "C", "C", "C", "C", "C", "C", "C", "C", "C", "C", "C", "C", "C", "C", "C", "C", "C", "C", "C", "C", "C", "C", "C", "C", "C", "C", "C", "C", "C", "C", "C", "C", "C", "C", "C", "C", "C", "C", "C", "C", "C", "C", "C", "C", "C", "C", "C", "C", "C", "C", "C", "C", "C", "C", "C", "C", "C", "C", "C", "C", "C", "C", "C", "C", "C", "C", "C", "C", "C", "C", "C", "C", "C", "C", "C", "C", "C", "C", "C", "C", "C", "C", "C", "C", "C", "C", "C", "C", "C", "C", "C", "C", "C", "C", "C", "C", "C", "C", "C", "C", "C", "C", "C", "C", "C", "C", "C", "C", "C", "C", "C", "C", "C", "C", "C", "C", "C", "C", "C", "C", "C", "C", "C", "C", "C", "C", "C", "C", "C", "C", "C", "C", "C", "C", "C", "C", "C", "C", "C", "C", "C", "C", "C", "C", "C", "C", "C", "C", "C", "C", "C", "C", "C", "C", "C", "C", "C", "C", "C", "C", "C", "C", "C", "C", "C", "C", "N", "N", "N", "N", "N", "N", "N", "N", "N", "N", "N", "N", "Ni", "Ni", "Zr", "Zr", "Zr", "Zr", "Ni", "Ni", "Ni", "Ni", "Zr", "Zr", "Zr", "Zr", "Ni", "Ni", "Ni", "Ni", "Zr", "Zr", "Zr", "Zr", "Ni", "Ni", "Ni", "Ni", "Zr", "Zr", "Zr", "Zr", "Ni", "Ni"], "cartesian_positions_angstrom": [[-4.354, 2.253, -15.537], [-0.588, 2.605, -15.327], [-0.541, 6.931, -15.154], [-4.349, 6.82, -14.937], [-2.724, 3.996, -14.751], [-5.983, 4.004, -14.755], [-6.29, 1.361, -14.156], [-2.449, 1.304, -14.137], [-0.546, 4.748, -13.773], [-4.289, 4.91, -12.844], [-0.723, 2.44, -12.443], [-4.419, 2.034, -12.405], [-6.456, 6.389, -12.335], [-2.062, 6.253, -12.349], [-0.787, 1.071, -10.749], [-0.407, 6.884, -10.755], [-2.016, 3.364, -10.732], [-4.187, 4.624, -10.721], [-5.738, 1.073, -10.7], [-1.805, 4.658, -10.707], [-7.173, 3.443, -10.702], [-6.718, 4.642, -10.687], [-4.563, 3.385, -10.665], [-3.453, 1.091, -10.617], [-5.469, 6.907, -10.605], [-2.963, 7.024, -10.596], [-6.09, 1.798, -9.44], [-2.302, 2.675, -9.445], [-1.065, 1.758, -9.441], [-7.366, 2.682, -9.432], [-0.21, 6.212, -9.44], [-3.965, 5.341, -9.425], [-1.478, 5.336, -9.414], [-6.489, 5.314, -9.396], [-4.841, 2.7, -9.385], [-5.227, 6.214, -9.386], [-3.595, 1.803, -9.38], [-2.721, 6.267, -9.375], [-6.268, 0.89, -8.194], [-0.027, -0.004, -8.192], [-2.488, 3.557, -8.184], [-1.231, 0.878, -8.187], [-3.801, 4.447, -8.175], [-1.296, 4.445, -8.178], [-7.528, 3.561, -8.172], [-5.064, -0.002, -8.161], [-5.011, 3.57, -8.158], [-6.325, 4.442, -8.166], [-2.551, 0.012, -8.149], [-3.758, 0.9, -8.15], [-2.516, 2.668, -6.919], [-7.556, 6.228, -6.92], [-6.295, 1.781, -6.922], [-1.257, 1.779, -6.925], [-7.556, 2.665, -6.922], [-5.039, 6.227, -6.909], [-3.779, 5.339, -6.91], [-1.26, 5.342, -6.919], [-5.036, 2.67, -6.906], [-6.299, 5.34, -6.912], [-3.777, 1.786, -6.904], [-2.522, 6.229, -6.908], [-1.266, 0.886, -5.665], [-3.779, 4.446, -5.655], [-2.516, 3.562, -5.662], [-6.299, 0.884, -5.665], [-1.258, 4.452, -5.664], [-7.56, 0.001, -5.661], [-5.039, 7.118, -5.656], [-6.298, 4.454, -5.654], [-7.553, 3.561, -5.663], [-5.042, 3.562, -5.655], [-2.525, -0.003, -5.655], [-3.783, 0.891, -5.651], [-3.775, 5.344, -4.401], [-1.261, 1.779, -4.407], [-1.26, 5.341, -4.403], [-2.517, 6.233, -4.401], [-0.006, 2.672, -4.407], [-2.522, 2.668, -4.403], [-6.293, 5.344, -4.4], [-5.044, 2.669, -4.402], [-6.304, 1.779, -4.407], [-0.0, 6.229, -4.404], [-3.784, 1.782, -4.4], [-5.034, 6.232, -4.4], [0.0, 0.0, -3.147], [-1.259, 4.451, -3.147], [0.0, 3.561, -3.147], [-1.259, 0.89, -3.147], [-5.036, 0.0, -3.147], [-6.294, 4.451, -3.147], [-5.036, 3.561, -3.147], [-6.294, 0.89, -3.147], [-2.518, 0.0, -3.147], [-3.777, 4.451, -3.147], [-2.518, 3.561, -3.147], [-3.777, 0.89, -3.147], [-6.294, 1.78, -1.888], [0.0, 6.231, -1.888], [-6.294, 5.341, -1.888], [0.0, 2.67, -1.888], [-3.777, 1.78, -1.888], [-5.036, 6.231, -1.888], [-3.777, 5.341, -1.888], [-5.036, 2.67, -1.888], [-1.259, 1.78, -1.888], [-2.518, 6.231, -1.888], [-1.259, 5.341, -1.888], [-2.518, 2.67, -1.888], [-5.036, 3.561, -0.629], [-6.294, 0.89, -0.629], [-5.036, 0.0, -0.629], [-6.294, 4.451, -0.629], [-2.518, 3.561, -0.629], [-3.777, 0.89, -0.629], [-2.518, 0.0, -0.629], [-3.777, 4.451, -0.629], [0.0, 3.561, -0.629], [-1.259, 0.89, -0.629], [0.0, 0.0, -0.629], [-1.259, 4.451, -0.629], [-3.777, 5.341, 0.629], [-5.036, 2.67, 0.629], [-3.777, 1.78, 0.629], [-5.036, 6.231, 0.629], [-1.259, 5.341, 0.629], [-2.518, 2.67, 0.629], [-1.259, 1.78, 0.629], [-2.518, 6.231, 0.629], [-6.294, 5.341, 0.629], [-7.553, 2.67, 0.629], [-6.294, 1.78, 0.629], [-7.553, 6.231, 0.629], [-2.518, 0.0, 1.888], [-3.777, 4.451, 1.888], [-2.518, 3.561, 1.888], [-3.777, 0.89, 1.888], [0.0, 0.0, 1.888], [-1.259, 4.451, 1.888], [0.0, 3.561, 1.888], [-1.259, 0.89, 1.888], [-5.036, 0.0, 1.888], [-6.294, 4.451, 1.888], [-5.036, 3.561, 1.888], [-6.294, 0.89, 1.888], [-1.259, 1.78, 3.147], [-2.518, 6.231, 3.147], [-1.259, 5.341, 3.147], [-2.518, 2.67, 3.147], [-6.294, 1.78, 3.147], [-7.553, 6.231, 3.147], [-6.294, 5.341, 3.147], [-7.553, 2.67, 3.147], [-3.777, 1.78, 3.147], [-5.036, 6.231, 3.147], [-3.777, 5.341, 3.147], [-5.036, 2.67, 3.147], [-5.032, -0.003, 4.392], [-3.771, 0.89, 4.396], [-2.51, -0.0, 4.402], [-5.037, 3.564, 4.399], [-6.292, 0.892, 4.402], [-3.772, 4.449, 4.404], [-6.298, 4.454, 4.412], [-7.557, 3.564, 4.412], [-7.553, 0.002, 4.405], [-1.254, 0.896, 4.411], [-2.514, 3.561, 4.414], [-1.26, 4.452, 4.42], [-5.03, 6.232, 5.638], [-3.77, 1.781, 5.649], [-3.769, 5.336, 5.656], [-5.038, 2.673, 5.651], [-6.298, 1.788, 5.654], [-2.509, 6.226, 5.658], [-6.296, 5.355, 5.667], [-1.263, 1.792, 5.674], [-7.551, 2.676, 5.673], [-0.011, 6.235, 5.67], [-2.519, 2.673, 5.678], [-1.26, 5.335, 5.689], [-5.049, 0.014, 6.854], [-3.744, 0.878, 6.875], [-6.284, 0.893, 6.897], [-5.015, 3.556, 6.913], [-2.533, 7.106, 6.908], [-3.802, 4.428, 6.912], [-0.032, 0.016, 6.926], [-1.238, 0.902, 6.928], [-6.302, 4.481, 6.942], [-7.517, 3.585, 6.948], [-2.503, 3.548, 6.968], [-1.274, 4.43, 6.974], [-5.124, 6.289, 8.081], [-4.879, 2.628, 8.128], [-3.954, 5.311, 8.13], [-6.16, 1.78, 8.132], [-3.655, 1.716, 8.14], [-2.66, 6.18, 8.154], [-0.16, 6.271, 8.187], [-6.432, 5.442, 8.191], [-7.356, 2.709, 8.193], [-1.111, 1.79, 8.199], [-1.407, 5.317, 8.231], [-2.382, 2.635, 8.251], [-5.01, 0.094, 9.231], [-3.735, 0.761, 9.315], [-2.824, 6.882, 9.363], [-5.98, 1.04, 9.368], [-4.344, 4.596, 9.376], [-4.674, 3.321, 9.374], [-0.937, 1.066, 9.438], [-6.962, 3.488, 9.453], [-6.584, 4.779, 9.456], [-0.34, 7.007, 9.458], [-2.203, 3.356, 9.55], [-1.596, 4.643, 9.58], [-5.755, 2.357, 10.763], [-1.681, 2.048, 10.857], [-6.086, 6.62, 11.05], [-1.77, 6.599, 11.139], [-3.564, 3.851, 11.246], [-0.18, 3.971, 11.39], [-3.834, 1.092, 11.804], [-7.518, 1.249, 12.297], [-5.664, 4.581, 12.936], [-1.932, 4.761, 13.208], [-5.516, 1.97, 13.503], [-2.058, 1.907, 13.538], [-3.904, 6.274, 13.783], [-7.493, 6.28, 13.93], [-0.017, 3.422, 14.242], [-3.794, 3.609, 14.404], [-1.943, 7.027, 15.516], [-5.643, 7.076, 15.574], [-1.835, 4.302, 15.941], [-5.743, 4.291, 15.943], [-0.009, 1.512, 16.306], [-3.795, 1.541, 16.378], [-0.026, 5.927, 16.793], [-3.785, 5.814, 16.71], [-1.885, 2.245, 17.936], [-5.688, 2.361, 18.017], [-1.936, 6.663, 18.453], [-5.639, 6.643, 18.322], [-0.082, 3.898, 18.757], [-3.716, 3.892, 18.75], [0.032, 1.097, 19.168], [-3.828, 1.159, 19.219]]}, "structure_relaxed_in_r2scan": {"lattice_angstrom": [[0.0, 7.121, 0.0], [-7.553, 0.0, 0.0], [-1.286, 2.245, 35.953]], "species": ["Ni", "Ni", "Zr", "Zr", "Zr", "Zr", "Ni", "Ni", "Ni", "Ni", "Zr", "Zr", "Zr", "Zr", "N", "N", "N", "N", "N", "N", "N", "N", "N", "N", "N", "N", "C", "C", "C", "C", "C", "C", "C", "C", "C", "C", "C", "C", "C", "C", "C", "C", "C", "C", "C", "C", "C", "C", "C", "C", "C", "C", "C", "C", "C", "C", "C", "C", "C", "C", "C", "C", "C", "C", "C", "C", "C", "C", "C", "C", "C", "C", "C", "C", "C", "C", "C", "C", "C", "C", "C", "C", "C", "C", "C", "C", "C", "C", "C", "C", "C", "C", "C", "C", "C", "C", "C", "C", "C", "C", "C", "C", "C", "C", "C", "C", "C", "C", "C", "C", "C", "C", "C", "C", "C", "C", "C", "C", "C", "C", "C", "C", "C", "C", "C", "C", "C", "C", "C", "C", "C", "C", "C", "C", "C", "C", "C", "C", "C", "C", "C", "C", "C", "C", "C", "C", "C", "C", "C", "C", "C", "C", "C", "C", "C", "C", "C", "C", "C", "C", "C", "C", "C", "C", "C", "C", "C", "C", "C", "C", "C", "C", "C", "C", "C", "C", "C", "C", "C", "C", "C", "C", "C", "C", "C", "C", "C", "C", "C", "C", "C", "C", "C", "C", "C", "C", "C", "C", "C", "C", "C", "C", "C", "C", "C", "C", "N", "N", "N", "N", "N", "N", "N", "N", "N", "N", "N", "N", "Ni", "Ni", "Zr", "Zr", "Zr", "Zr", "Ni", "Ni", "Ni", "Ni", "Zr", "Zr", "Zr", "Zr", "Ni", "Ni", "Ni", "Ni", "Zr", "Zr", "Zr", "Zr", "Ni", "Ni", "Ni", "Ni", "Zr", "Zr", "Zr", "Zr", "Ni", "Ni"], "cartesian_positions_angstrom": [[-4.478, 2.122, -15.558], [-0.694, 2.525, -15.354], [-0.623, 6.952, -15.083], [-4.508, 6.7, -14.986], [-2.852, 3.84, -14.758], [-6.09, 3.908, -14.814], [-6.36, 1.3, -14.142], [-2.587, 1.183, -14.17], [-0.654, 4.724, -13.906], [-4.439, 4.751, -12.868], [-0.808, 2.445, -12.404], [-4.503, 1.923, -12.365], [-6.566, 6.287, -12.303], [-2.293, 5.923, -12.357], [-0.81, 1.117, -10.713], [-0.491, 6.92, -10.745], [-2.028, 3.351, -10.716], [-4.234, 4.609, -10.749], [-5.763, 1.085, -10.705], [-1.761, 4.65, -10.678], [-7.102, 3.413, -10.717], [-6.708, 4.66, -10.707], [-4.575, 3.342, -10.683], [-3.355, 1.081, -10.635], [-5.461, 6.904, -10.654], [-2.959, 6.97, -10.611], [-6.085, 1.786, -9.442], [-2.303, 2.673, -9.43], [-1.048, 1.782, -9.432], [-7.341, 2.698, -9.435], [-0.21, 6.229, -9.447], [-3.976, 5.323, -9.439], [-1.468, 5.332, -9.41], [-6.485, 5.33, -9.418], [-4.832, 2.68, -9.402], [-5.222, 6.222, -9.407], [-3.575, 1.78, -9.389], [-2.72, 6.24, -9.384], [-6.265, 0.885, -8.198], [-0.029, -0.002, -8.194], [-2.482, 3.56, -8.183], [-1.225, 0.886, -8.187], [-3.801, 4.44, -8.19], [-1.284, 4.446, -8.175], [-7.518, 3.568, -8.182], [-5.059, 0.002, -8.171], [-5.007, 3.563, -8.172], [-6.319, 4.45, -8.175], [-2.55, 0.007, -8.16], [-3.75, 0.894, -8.16], [-2.514, 2.666, -6.924], [-7.55, 6.227, -6.926], [-6.297, 1.774, -6.929], [-1.253, 1.78, -6.929], [-7.55, 2.671, -6.93], [-5.028, 6.227, -6.921], [-3.77, 5.338, -6.929], [-1.258, 5.342, -6.922], [-5.038, 2.664, -6.92], [-6.289, 5.342, -6.921], [-3.776, 1.781, -6.913], [-2.515, 6.233, -6.917], [-1.259, 0.89, -5.668], [-3.77, 4.449, -5.668], [-2.51, 3.56, -5.667], [-6.29, 0.885, -5.667], [-1.251, 4.451, -5.666], [-7.552, 0.002, -5.669], [-5.032, 7.117, -5.663], [-6.292, 4.447, -5.666], [-7.55, 3.555, -5.665], [-5.031, 3.559, -5.666], [-2.517, -0.002, -5.66], [-3.776, 0.891, -5.657], [-3.777, 5.339, -4.407], [-1.255, 1.779, -4.407], [-1.257, 5.34, -4.405], [-2.518, 6.229, -4.404], [0.004, 2.668, -4.405], [-2.513, 2.67, -4.406], [-6.293, 5.34, -4.409], [-5.035, 2.673, -4.405], [-6.29, 1.779, -4.409], [0.001, 6.231, -4.409], [-3.775, 1.784, -4.402], [-5.034, 6.23, -4.403], [0.0, 0.0, -3.147], [-1.259, 4.451, -3.147], [0.0, 3.561, -3.147], [-1.259, 0.89, -3.147], [-5.036, 0.0, -3.147], [-6.294, 4.451, -3.147], [-5.036, 3.561, -3.147], [-6.294, 0.89, -3.147], [-2.518, 0.0, -3.147], [-3.777, 4.451, -3.147], [-2.518, 3.561, -3.147], [-3.777, 0.89, -3.147], [-6.294, 1.78, -1.888], [0.0, 6.231, -1.888], [-6.294, 5.341, -1.888], [0.0, 2.67, -1.888], [-3.777, 1.78, -1.888], [-5.036, 6.231, -1.888], [-3.777, 5.341, -1.888], [-5.036, 2.67, -1.888], [-1.259, 1.78, -1.888], [-2.518, 6.231, -1.888], [-1.259, 5.341, -1.888], [-2.518, 2.67, -1.888], [-5.036, 3.561, -0.629], [-6.294, 0.89, -0.629], [-5.036, 0.0, -0.629], [-6.294, 4.451, -0.629], [-2.518, 3.561, -0.629], [-3.777, 0.89, -0.629], [-2.518, 0.0, -0.629], [-3.777, 4.451, -0.629], [0.0, 3.561, -0.629], [-1.259, 0.89, -0.629], [0.0, 0.0, -0.629], [-1.259, 4.451, -0.629], [-3.777, 5.341, 0.629], [-5.036, 2.67, 0.629], [-3.777, 1.78, 0.629], [-5.036, 6.231, 0.629], [-1.259, 5.341, 0.629], [-2.518, 2.67, 0.629], [-1.259, 1.78, 0.629], [-2.518, 6.231, 0.629], [-6.294, 5.341, 0.629], [-7.553, 2.67, 0.629], [-6.294, 1.78, 0.629], [-7.553, 6.231, 0.629], [-2.518, 0.0, 1.888], [-3.777, 4.451, 1.888], [-2.518, 3.561, 1.888], [-3.777, 0.89, 1.888], [0.0, 0.0, 1.888], [-1.259, 4.451, 1.888], [0.0, 3.561, 1.888], [-1.259, 0.89, 1.888], [-5.036, 0.0, 1.888], [-6.294, 4.451, 1.888], [-5.036, 3.561, 1.888], [-6.294, 0.89, 1.888], [-1.259, 1.78, 3.147], [-2.518, 6.231, 3.147], [-1.259, 5.341, 3.147], [-2.518, 2.67, 3.147], [-6.294, 1.78, 3.147], [-7.553, 6.231, 3.147], [-6.294, 5.341, 3.147], [-7.553, 2.67, 3.147], [-3.777, 1.78, 3.147], [-5.036, 6.231, 3.147], [-3.777, 5.341, 3.147], [-5.036, 2.67, 3.147], [-5.031, 0.001, 4.393], [-3.769, 0.891, 4.397], [-2.509, -0.002, 4.403], [-5.031, 3.561, 4.401], [-6.296, 0.887, 4.401], [-3.772, 4.453, 4.408], [-6.29, 4.453, 4.411], [-7.548, 3.563, 4.412], [-7.554, -0.004, 4.413], [-1.253, 0.892, 4.412], [-2.514, 3.562, 4.416], [-1.254, 4.446, 4.414], [-5.031, 6.23, 5.635], [-3.768, 1.777, 5.651], [-3.77, 5.336, 5.663], [-5.036, 2.669, 5.652], [-6.297, 1.783, 5.654], [-2.505, 6.219, 5.657], [-6.292, 5.35, 5.67], [-1.254, 1.79, 5.677], [-7.544, 2.681, 5.677], [-0.008, 6.226, 5.682], [-2.515, 2.665, 5.68], [-1.258, 5.324, 5.686], [-5.045, 0.018, 6.852], [-3.738, 0.876, 6.88], [-6.285, 0.887, 6.898], [-5.014, 3.55, 6.91], [-2.531, 7.096, 6.907], [-3.81, 4.429, 6.915], [-0.037, 0.012, 6.938], [-1.237, 0.897, 6.934], [-6.305, 4.48, 6.944], [-7.516, 3.579, 6.956], [-2.506, 3.541, 6.966], [-1.278, 4.42, 6.971], [-5.131, 6.302, 8.083], [-4.88, 2.632, 8.125], [-3.963, 5.311, 8.135], [-6.152, 1.779, 8.138], [-3.653, 1.712, 8.142], [-2.665, 6.171, 8.156], [-0.175, 6.263, 8.212], [-6.434, 5.446, 8.198], [-7.353, 2.713, 8.202], [-1.099, 1.788, 8.224], [-1.409, 5.306, 8.229], [-2.379, 2.629, 8.263], [-5.005, 0.101, 9.243], [-3.73, 0.761, 9.304], [-2.818, 6.89, 9.348], [-5.972, 1.06, 9.381], [-4.344, 4.596, 9.365], [-4.666, 3.323, 9.357], [-0.894, 1.093, 9.479], [-6.948, 3.497, 9.454], [-6.579, 4.789, 9.463], [-0.348, 6.966, 9.504], [-2.211, 3.335, 9.577], [-1.619, 4.644, 9.588], [-5.788, 2.327, 10.842], [-1.651, 2.019, 10.902], [-6.173, 6.623, 11.03], [-1.84, 6.528, 11.135], [-3.609, 3.755, 11.266], [-0.203, 3.897, 11.439], [-3.86, 1.04, 11.807], [-7.576, 1.144, 12.386], [-5.714, 4.462, 12.925], [-2.013, 4.678, 13.227], [-5.554, 1.899, 13.572], [-2.114, 1.841, 13.606], [-3.988, 6.192, 13.799], [-7.544, 6.178, 13.933], [-0.072, 3.347, 14.29], [-3.857, 3.553, 14.457], [-2.007, 6.939, 15.541], [-5.704, 7.002, 15.653], [-1.897, 4.248, 15.973], [-5.8, 4.25, 15.996], [-0.086, 1.438, 16.33], [-3.835, 1.474, 16.436], [-0.103, 5.879, 16.877], [-3.833, 5.75, 16.778], [-1.939, 2.198, 18.02], [-5.753, 2.272, 18.048], [-2.019, 6.616, 18.544], [-5.682, 6.616, 18.375], [-0.129, 3.848, 18.774], [-3.794, 3.814, 18.808], [-0.045, 1.042, 19.185], [-3.871, 1.138, 19.295]]}}, {"contact_face": "(111)", "contact_strains_percent": [5.7, -5.3], "area_angstrom2": 53.8, "formula": "C192N24Ni24Zr24", "electron_barrier_eV": 2.5, "hole_barrier_eV": 2.8, "interface_energy_J_per_m2": 4.83, "rough_electron_barriers_at_the_semiconductors_upper_and_lower_faces_from_the_field_in_its_middle_eV": [2.42, 2.58], "k_mesh": [6, 4, 1], "largest_force_eV_per_angstrom": 0.271, "relaxation_settled": true, "thickest_mixed_layer_angstrom": 0.0, "contact_atoms": 48, "contact_atoms_over_3.6_angstrom_from_the_semiconductors": 36, "structure_from_the_learned_potential": {"lattice_angstrom": [[-5.035, 0.0, 0.0], [-2.518, -10.682, 0.0], [-0.817, -3.393, 37.663]], "species": ["Zr", "Zr", "Zr", "Zr", "Ni", "Ni", "Ni", "Ni", "Zr", "Ni", "Zr", "Zr", "Zr", "Ni", "N", "N", "N", "N", "N", "N", "N", "N", "N", "N", "N", "N", "C", "C", "C", "C", "C", "C", "C", "C", "C", "C", "C", "C", "C", "C", "C", "C", "C", "C", "C", "C", "C", "C", "C", "C", "C", "C", "C", "C", "C", "C", "C", "C", "C", "C", "C", "C", "C", "C", "C", "C", "C", "C", "C", "C", "C", "C", "C", "C", "C", "C", "C", "C", "C", "C", "C", "C", "C", "C", "C", "C", "C", "C", "C", "C", "C", "C", "C", "C", "C", "C", "C", "C", "C", "C", "C", "C", "C", "C", "C", "C", "C", "C", "C", "C", "C", "C", "C", "C", "C", "C", "C", "C", "C", "C", "C", "C", "C", "C", "C", "C", "C", "C", "C", "C", "C", "C", "C", "C", "C", "C", "C", "C", "C", "C", "C", "C", "C", "C", "C", "C", "C", "C", "C", "C", "C", "C", "C", "C", "C", "C", "C", "C", "C", "C", "C", "C", "C", "C", "C", "C", "C", "C", "C", "C", "C", "C", "C", "C", "C", "C", "C", "C", "C", "C", "C", "C", "C", "C", "C", "C", "C", "C", "C", "C", "C", "C", "C", "C", "C", "C", "C", "C", "C", "C", "C", "C", "C", "C", "C", "C", "C", "C", "C", "C", "C", "C", "C", "C", "C", "C", "C", "C", "N", "N", "N", "N", "N", "N", "N", "N", "N", "N", "N", "N", "Ni", "Ni", "Zr", "Zr", "Zr", "Zr", "Ni", "Ni", "Zr", "Zr", "Ni", "Ni", "Zr", "Zr", "Ni", "Ni", "Ni", "Ni", "Zr", "Zr", "Zr", "Zr", "Ni", "Ni", "Ni", "Ni", "Zr", "Zr", "Zr", "Zr", "Ni", "Ni", "Ni", "Ni"], "cartesian_positions_angstrom": [[-4.045, -6.116, -15.441], [-2.794, -0.826, -15.376], [-5.369, -3.054, -14.972], [-6.669, -8.521, -14.825], [-1.5, -5.584, -14.674], [-0.318, -0.257, -14.594], [-3.075, -7.192, -13.384], [-1.828, -1.936, -13.251], [-2.801, -4.482, -12.63], [-5.244, -4.006, -12.651], [-4.439, -9.75, -12.512], [-5.434, -6.611, -12.437], [-4.333, -1.201, -12.37], [-6.986, -8.897, -12.098], [-3.021, -0.213, -10.758], [-1.554, -5.924, -10.764], [-5.834, -9.563, -10.739], [-4.879, -3.621, -10.703], [-3.263, -9.646, -10.689], [-0.373, -0.247, -10.67], [-4.68, -7.335, -10.643], [-4.111, -2.56, -10.632], [-1.582, -2.607, -10.607], [-2.425, -7.012, -10.622], [-3.733, -6.333, -10.601], [-2.377, -3.602, -10.594], [-5.027, -4.456, -9.48], [-2.712, -0.909, -9.465], [-1.276, -5.296, -9.478], [-6.104, -8.854, -9.464], [-4.838, -8.023, -9.421], [-3.565, -8.906, -9.419], [-3.769, -5.346, -9.425], [-5.221, -0.93, -9.407], [-1.433, -1.818, -9.398], [-2.354, -7.952, -9.405], [-3.947, -1.822, -9.385], [-2.52, -4.42, -9.379], [-5.061, -10.672, -8.214], [-6.276, -9.784, -8.216], [-6.247, -6.218, -8.2], [-3.738, -9.799, -8.188], [-0.023, -0.011, -8.18], [-5.081, -3.572, -8.184], [-4.957, -7.106, -8.185], [-3.852, -2.686, -8.147], [-1.343, -2.693, -8.156], [-2.445, -7.103, -8.16], [-3.729, -6.212, -8.158], [-2.58, -3.572, -8.132], [-2.538, -0.89, -6.933], [-6.287, -8.901, -6.932], [-3.771, -8.896, -6.926], [-5.022, -8.006, -6.928], [-1.287, -1.785, -6.915], [-6.279, -5.341, -6.918], [-3.807, -1.78, -6.909], [-5.049, -4.45, -6.92], [-5.055, -0.894, -6.913], [-2.498, -8.008, -6.913], [-3.774, -5.338, -6.901], [-2.529, -4.462, -6.894], [-5.041, -10.679, -5.67], [-6.296, -9.794, -5.668], [-5.043, -3.561, -5.66], [-3.778, -9.788, -5.668], [-1.273, -2.676, -5.659], [-2.528, -10.68, -5.664], [-6.295, -6.241, -5.666], [-3.773, -6.231, -5.655], [-2.516, -7.129, -5.651], [-5.028, -7.121, -5.663], [-3.79, -2.668, -5.654], [-2.531, -3.564, -5.651], [-2.521, -0.891, -4.406], [-5.043, -4.452, -4.403], [-3.785, -8.902, -4.405], [-2.521, -8.02, -4.399], [-1.264, -1.783, -4.407], [-6.296, -8.902, -4.406], [-5.042, -0.889, -4.405], [-3.779, -5.34, -4.4], [-2.519, -4.452, -4.398], [-6.296, -5.347, -4.408], [-5.04, -8.012, -4.408], [-3.783, -1.778, -4.403], [0.0, 0.0, -3.147], [-1.259, -2.67, -3.147], [-2.518, -7.121, -3.147], [-3.777, -9.792, -3.147], [-2.518, 0.0, -3.147], [-3.777, -2.67, -3.147], [-5.036, -7.121, -3.147], [-6.294, -9.792, -3.147], [-5.036, -3.561, -3.147], [-6.294, -6.231, -3.147], [-2.518, -3.561, -3.147], [-3.777, -6.231, -3.147], [-6.294, -8.902, -1.888], [-5.036, -0.89, -1.888], [-1.259, -5.341, -1.888], [-2.518, -8.011, -1.888], [-3.777, -8.902, -1.888], [-2.518, -0.89, -1.888], [-3.777, -5.341, -1.888], [-5.036, -8.011, -1.888], [-3.777, -1.78, -1.888], [-5.036, -4.451, -1.888], [-1.259, -1.78, -1.888], [-2.518, -4.451, -1.888], [-5.036, -7.121, -0.629], [-6.294, -9.792, -0.629], [-5.036, -3.561, -0.629], [-6.294, -6.231, -0.629], [-2.518, -7.121, -0.629], [-3.777, -9.792, -0.629], [-2.518, -3.561, -0.629], [-3.777, -6.231, -0.629], [-2.518, 0.0, -0.629], [-3.777, -2.67, -0.629], [0.0, 0.0, -0.629], [-1.259, -2.67, -0.629], [-3.777, -5.341, 0.629], [-5.036, -8.011, 0.629], [-3.777, -1.78, 0.629], [-5.036, -4.451, 0.629], [-6.294, -5.341, 0.629], [-2.518, -8.011, 0.629], [-1.259, -1.78, 0.629], [-2.518, -4.451, 0.629], [-3.777, -8.902, 0.629], [-2.518, -0.89, 0.629], [-6.294, -8.902, 0.629], [-5.036, -0.89, 0.629], [-2.518, -3.561, 1.888], [-3.777, -6.231, 1.888], [-2.518, 0.0, 1.888], [-3.777, -2.67, 1.888], [-5.036, -3.561, 1.888], [-6.294, -6.231, 1.888], [0.0, 0.0, 1.888], [-1.259, -2.67, 1.888], [-2.518, -7.121, 1.888], [-3.777, -9.792, 1.888], [-5.036, -7.121, 1.888], [-6.294, -9.792, 1.888], [-1.259, -1.78, 3.147], [-2.518, -4.451, 3.147], [-3.777, -8.902, 3.147], [-2.518, -0.89, 3.147], [-3.777, -1.78, 3.147], [-5.036, -4.451, 3.147], [-6.294, -8.902, 3.147], [-5.036, -0.89, 3.147], [-1.259, -5.341, 3.147], [-2.518, -8.011, 3.147], [-3.777, -5.341, 3.147], [-5.036, -8.011, 3.147], [-2.522, -3.556, 4.395], [-3.777, -6.237, 4.4], [-5.037, -3.564, 4.406], [-3.781, -2.667, 4.4], [-5.033, -10.68, 4.403], [-6.295, -6.232, 4.406], [-2.515, -7.124, 4.407], [-1.256, -2.673, 4.401], [-3.778, -9.788, 4.408], [-7.556, -10.677, 4.406], [-5.037, -7.123, 4.407], [-6.294, -9.793, 4.405], [-2.52, -4.45, 5.642], [-3.772, -1.777, 5.654], [-3.782, -5.342, 5.647], [-2.51, -0.886, 5.656], [-5.039, -4.456, 5.664], [-1.266, -5.343, 5.661], [-5.03, -0.89, 5.658], [-2.523, -8.008, 5.672], [-1.256, -1.778, 5.659], [-3.773, -8.9, 5.674], [-6.295, -8.9, 5.665], [-5.04, -8.017, 5.67], [-2.53, -3.56, 6.885], [-3.772, -2.673, 6.893], [-3.81, -6.235, 6.901], [-5.05, -3.557, 6.918], [-2.489, 0.002, 6.913], [-1.252, -2.673, 6.913], [-6.311, -6.234, 6.923], [-2.535, -7.12, 6.93], [-5.011, -0.002, 6.925], [-3.76, -9.795, 6.932], [-6.276, -9.789, 6.926], [-5.048, -7.128, 6.936], [-2.578, -4.452, 8.122], [-3.723, -1.775, 8.136], [-3.85, -5.337, 8.138], [-2.441, -0.902, 8.15], [-1.325, -5.32, 8.171], [-4.969, -0.907, 8.18], [-5.07, -4.438, 8.186], [-1.221, -1.801, 8.192], [-2.548, -8.024, 8.196], [-6.258, -8.898, 8.206], [-3.759, -8.916, 8.216], [-5.053, -8.007, 8.228], [-2.543, -3.604, 9.354], [-3.769, -2.627, 9.371], [-3.928, -6.178, 9.401], [-2.697, -7.099, 9.403], [-6.449, -6.208, 9.413], [-2.368, -0.062, 9.417], [-4.864, -0.008, 9.43], [-6.104, -9.809, 9.432], [-1.292, -2.743, 9.46], [-5.003, -3.502, 9.46], [-3.601, -9.837, 9.476], [-5.205, -7.073, 9.495], [-2.602, -4.543, 10.538], [-3.848, -5.249, 10.578], [-2.442, -1.03, 10.599], [-3.735, -1.688, 10.61], [-2.935, -7.782, 10.672], [-1.615, -5.51, 10.682], [-4.716, -0.692, 10.693], [-1.574, -2.119, 10.715], [-3.324, -9.062, 10.722], [-5.828, -9.117, 10.721], [-4.71, -4.156, 10.724], [-5.541, -7.783, 10.779], [-7.076, -9.835, 12.006], [-5.9, -4.391, 12.131], [-1.888, -6.864, 12.396], [-0.753, -1.379, 12.494], [-3.37, -3.432, 12.526], [-4.546, -8.883, 12.541], [-4.274, -5.991, 13.274], [-3.087, -0.679, 13.327], [-5.907, -4.598, 14.689], [-7.127, -9.921, 14.713], [-5.877, -7.414, 14.753], [-4.652, -2.072, 14.809], [-3.38, -6.979, 15.383], [-2.148, -1.662, 15.446], [-3.381, -4.218, 15.352], [-4.598, -9.56, 15.405], [-4.822, -5.599, 17.08], [-3.541, -0.242, 17.138], [-4.658, -2.832, 17.344], [-5.917, -8.151, 17.301], [-2.252, -5.006, 17.795], [-3.498, -10.372, 17.812], [-2.109, -2.222, 18.093], [-3.384, -7.581, 18.022], [-3.657, -3.653, 19.649], [-4.933, -9.022, 19.588], [-3.553, -0.871, 19.818], [-4.789, -6.195, 19.742], [-1.138, -3.13, 20.396], [-2.401, -8.444, 20.33], [-1.032, -0.37, 20.44], [-2.277, -5.694, 20.387], [-2.479, -1.618, 22.269], [-3.683, -6.936, 22.25]]}, "structure_relaxed_in_r2scan": {"lattice_angstrom": [[-5.035, 0.0, 0.0], [-2.518, -10.682, 0.0], [-0.706, -3.475, 37.677]], "species": ["Zr", "Zr", "Zr", "Zr", "Ni", "Ni", "Ni", "Ni", "Zr", "Ni", "Zr", "Zr", "Zr", "Ni", "N", "N", "N", "N", "N", "N", "N", "N", "N", "N", "N", "N", "C", "C", "C", "C", "C", "C", "C", "C", "C", "C", "C", "C", "C", "C", "C", "C", "C", "C", "C", "C", "C", "C", "C", "C", "C", "C", "C", "C", "C", "C", "C", "C", "C", "C", "C", "C", "C", "C", "C", "C", "C", "C", "C", "C", "C", "C", "C", "C", "C", "C", "C", "C", "C", "C", "C", "C", "C", "C", "C", "C", "C", "C", "C", "C", "C", "C", "C", "C", "C", "C", "C", "C", "C", "C", "C", "C", "C", "C", "C", "C", "C", "C", "C", "C", "C", "C", "C", "C", "C", "C", "C", "C", "C", "C", "C", "C", "C", "C", "C", "C", "C", "C", "C", "C", "C", "C", "C", "C", "C", "C", "C", "C", "C", "C", "C", "C", "C", "C", "C", "C", "C", "C", "C", "C", "C", "C", "C", "C", "C", "C", "C", "C", "C", "C", "C", "C", "C", "C", "C", "C", "C", "C", "C", "C", "C", "C", "C", "C", "C", "C", "C", "C", "C", "C", "C", "C", "C", "C", "C", "C", "C", "C", "C", "C", "C", "C", "C", "C", "C", "C", "C", "C", "C", "C", "C", "C", "C", "C", "C", "C", "C", "C", "C", "C", "C", "C", "C", "C", "C", "C", "C", "C", "N", "N", "N", "N", "N", "N", "N", "N", "N", "N", "N", "N", "Ni", "Ni", "Zr", "Zr", "Zr", "Zr", "Ni", "Ni", "Zr", "Zr", "Ni", "Ni", "Zr", "Zr", "Ni", "Ni", "Ni", "Ni", "Zr", "Zr", "Zr", "Zr", "Ni", "Ni", "Ni", "Ni", "Zr", "Zr", "Zr", "Zr", "Ni", "Ni", "Ni", "Ni"], "cartesian_positions_angstrom": [[-4.152, -5.952, -15.393], [-2.846, -0.676, -15.388], [-5.398, -2.862, -15.032], [-6.748, -8.336, -14.89], [-1.586, -5.398, -14.626], [-0.361, -0.081, -14.61], [-3.156, -7.058, -13.371], [-1.862, -1.739, -13.31], [-2.942, -4.272, -12.626], [-5.379, -3.926, -12.744], [-4.488, -9.609, -12.484], [-5.592, -6.554, -12.441], [-4.375, -1.115, -12.368], [-7.032, -8.849, -12.083], [-3.0, -0.206, -10.789], [-1.487, -5.99, -10.652], [-5.864, -9.547, -10.744], [-5.096, -3.468, -10.668], [-3.295, -9.604, -10.69], [-0.41, -0.226, -10.664], [-4.63, -7.371, -10.71], [-4.196, -2.437, -10.711], [-1.428, -2.756, -10.579], [-2.395, -7.008, -10.592], [-3.722, -6.332, -10.638], [-2.365, -3.714, -10.6], [-5.042, -4.434, -9.46], [-2.697, -0.92, -9.507], [-1.269, -5.316, -9.42], [-6.118, -8.851, -9.47], [-4.845, -8.016, -9.443], [-3.579, -8.893, -9.418], [-3.771, -5.346, -9.443], [-5.225, -0.902, -9.406], [-1.421, -1.838, -9.409], [-2.369, -7.944, -9.4], [-3.962, -1.784, -9.43], [-2.511, -4.45, -9.395], [-5.058, -10.682, -8.232], [-6.272, -9.784, -8.22], [-6.237, -6.222, -8.173], [-3.744, -9.791, -8.191], [-0.032, 0.001, -8.183], [-5.083, -3.57, -8.173], [-4.963, -7.108, -8.188], [-3.853, -2.679, -8.178], [-1.342, -2.688, -8.152], [-2.449, -7.09, -8.156], [-3.743, -6.209, -8.163], [-2.583, -3.566, -8.152], [-2.533, -0.892, -6.946], [-6.279, -8.896, -6.941], [-3.764, -8.893, -6.929], [-5.012, -8.006, -6.932], [-1.283, -1.784, -6.916], [-6.283, -5.336, -6.913], [-3.8, -1.78, -6.926], [-5.047, -4.448, -6.911], [-5.048, -0.891, -6.924], [-2.494, -8.002, -6.921], [-3.776, -5.334, -6.903], [-2.532, -4.453, -6.904], [-5.042, -10.677, -5.682], [-6.295, -9.789, -5.678], [-5.036, -3.556, -5.658], [-3.779, -9.786, -5.672], [-1.263, -2.667, -5.657], [-2.526, -10.678, -5.67], [-6.295, -6.232, -5.662], [-3.778, -6.231, -5.656], [-2.516, -7.12, -5.66], [-5.033, -7.12, -5.666], [-3.779, -2.668, -5.661], [-2.518, -3.559, -5.656], [-2.516, -0.886, -4.414], [-5.035, -4.452, -4.403], [-3.778, -8.899, -4.406], [-2.515, -8.012, -4.407], [-1.258, -1.777, -4.404], [-6.294, -8.902, -4.409], [-5.034, -0.886, -4.408], [-3.773, -5.34, -4.4], [-2.517, -4.45, -4.402], [-6.292, -5.342, -4.404], [-5.037, -8.011, -4.409], [-3.776, -1.776, -4.406], [0.0, 0.0, -3.147], [-1.259, -2.67, -3.147], [-2.518, -7.121, -3.147], [-3.777, -9.792, -3.147], [-2.518, 0.0, -3.147], [-3.777, -2.67, -3.147], [-5.036, -7.121, -3.147], [-6.294, -9.792, -3.147], [-5.036, -3.561, -3.147], [-6.294, -6.231, -3.147], [-2.518, -3.561, -3.147], [-3.777, -6.231, -3.147], [-6.294, -8.902, -1.888], [-5.036, -0.89, -1.888], [-1.259, -5.341, -1.888], [-2.518, -8.011, -1.888], [-3.777, -8.902, -1.888], [-2.518, -0.89, -1.888], [-3.777, -5.341, -1.888], [-5.036, -8.011, -1.888], [-3.777, -1.78, -1.888], [-5.036, -4.451, -1.888], [-1.259, -1.78, -1.888], [-2.518, -4.451, -1.888], [-5.036, -7.121, -0.629], [-6.294, -9.792, -0.629], [-5.036, -3.561, -0.629], [-6.294, -6.231, -0.629], [-2.518, -7.121, -0.629], [-3.777, -9.792, -0.629], [-2.518, -3.561, -0.629], [-3.777, -6.231, -0.629], [-2.518, 0.0, -0.629], [-3.777, -2.67, -0.629], [0.0, 0.0, -0.629], [-1.259, -2.67, -0.629], [-3.777, -5.341, 0.629], [-5.036, -8.011, 0.629], [-3.777, -1.78, 0.629], [-5.036, -4.451, 0.629], [-6.294, -5.341, 0.629], [-2.518, -8.011, 0.629], [-1.259, -1.78, 0.629], [-2.518, -4.451, 0.629], [-3.777, -8.902, 0.629], [-2.518, -0.89, 0.629], [-6.294, -8.902, 0.629], [-5.036, -0.89, 0.629], [-2.518, -3.561, 1.888], [-3.777, -6.231, 1.888], [-2.518, 0.0, 1.888], [-3.777, -2.67, 1.888], [-5.036, -3.561, 1.888], [-6.294, -6.231, 1.888], [0.0, 0.0, 1.888], [-1.259, -2.67, 1.888], [-2.518, -7.121, 1.888], [-3.777, -9.792, 1.888], [-5.036, -7.121, 1.888], [-6.294, -9.792, 1.888], [-1.259, -1.78, 3.147], [-2.518, -4.451, 3.147], [-3.777, -8.902, 3.147], [-2.518, -0.89, 3.147], [-3.777, -1.78, 3.147], [-5.036, -4.451, 3.147], [-6.294, -8.902, 3.147], [-5.036, -0.89, 3.147], [-1.259, -5.341, 3.147], [-2.518, -8.011, 3.147], [-3.777, -5.341, 3.147], [-5.036, -8.011, 3.147], [-2.521, -3.56, 4.399], [-3.777, -6.233, 4.404], [-5.037, -3.562, 4.405], [-3.778, -2.669, 4.401], [-5.036, -10.68, 4.406], [-6.293, -6.233, 4.408], [-2.516, -7.123, 4.409], [-1.258, -2.672, 4.403], [-3.779, -9.789, 4.41], [-7.556, -10.679, 4.408], [-5.035, -7.125, 4.412], [-6.297, -9.793, 4.407], [-2.524, -4.453, 5.649], [-3.77, -1.776, 5.654], [-3.787, -5.344, 5.657], [-2.507, -0.888, 5.659], [-5.042, -4.452, 5.665], [-1.267, -5.345, 5.665], [-5.027, -0.888, 5.664], [-2.519, -8.012, 5.674], [-1.253, -1.779, 5.663], [-3.772, -8.902, 5.677], [-6.291, -8.905, 5.674], [-5.038, -8.017, 5.681], [-2.526, -3.562, 6.892], [-3.766, -2.668, 6.899], [-3.806, -6.234, 6.913], [-5.043, -3.553, 6.92], [-2.49, -0.0, 6.919], [-1.249, -2.675, 6.918], [-6.314, -6.233, 6.932], [-2.535, -7.126, 6.936], [-5.016, -0.001, 6.932], [-3.764, -9.794, 6.939], [-6.277, -9.791, 6.941], [-5.049, -7.122, 6.942], [-2.576, -4.46, 8.125], [-3.726, -1.77, 8.143], [-3.854, -5.332, 8.142], [-2.447, -0.9, 8.158], [-1.322, -5.326, 8.179], [-4.973, -0.904, 8.183], [-5.075, -4.432, 8.186], [-1.223, -1.799, 8.189], [-2.549, -8.022, 8.206], [-6.254, -8.894, 8.214], [-3.758, -8.917, 8.222], [-5.048, -8.001, 8.234], [-2.542, -3.61, 9.357], [-3.767, -2.618, 9.381], [-3.926, -6.172, 9.407], [-2.698, -7.111, 9.426], [-6.455, -6.218, 9.427], [-2.369, -0.066, 9.432], [-4.864, -0.007, 9.437], [-6.11, -9.803, 9.448], [-1.294, -2.742, 9.456], [-5.002, -3.505, 9.465], [-3.604, -9.836, 9.482], [-5.2, -7.075, 9.508], [-2.592, -4.534, 10.545], [-3.84, -5.243, 10.566], [-2.436, -1.033, 10.611], [-3.736, -1.691, 10.619], [-2.942, -7.78, 10.688], [-1.609, -5.506, 10.681], [-4.712, -0.693, 10.7], [-1.572, -2.121, 10.71], [-3.336, -9.087, 10.736], [-5.85, -9.119, 10.729], [-4.71, -4.159, 10.728], [-5.52, -7.769, 10.786], [-7.111, -9.831, 12.021], [-5.856, -4.458, 12.183], [-1.912, -6.886, 12.399], [-0.774, -1.392, 12.514], [-3.372, -3.471, 12.531], [-4.556, -8.894, 12.536], [-4.261, -6.088, 13.32], [-3.086, -0.708, 13.338], [-5.943, -4.671, 14.718], [-7.154, -9.961, 14.739], [-5.884, -7.468, 14.771], [-4.67, -2.126, 14.786], [-3.387, -7.04, 15.425], [-2.158, -1.698, 15.465], [-3.413, -4.245, 15.374], [-4.634, -9.611, 15.403], [-4.818, -5.577, 17.093], [-3.538, -0.228, 17.152], [-4.65, -2.794, 17.356], [-5.902, -8.126, 17.337], [-2.254, -4.947, 17.762], [-3.506, -10.303, 17.798], [-2.092, -2.158, 18.125], [-3.358, -7.505, 18.094], [-3.627, -3.609, 19.645], [-4.924, -8.97, 19.632], [-3.552, -0.82, 19.83], [-4.798, -6.147, 19.747], [-1.114, -3.1, 20.419], [-2.407, -8.446, 20.366], [-1.043, -0.332, 20.426], [-2.287, -5.677, 20.342], [-2.441, -1.532, 22.298], [-3.615, -6.871, 22.217]]}}], "notes_on_the_results": {"notes": ["the search could add or remove atoms at the chemical potentials given, as if from a reservoir, and the interface energy includes what that gained; had the two crystals been their only source, with pure elements left over, the same cells would give 4.78 J/m², or less if those elements reacted in turn"]}, "run_times": ["structure search with the learned potential PET-MAD, 4 runs (238 to 264 atoms): 1,593 to 2,443 s each on 16 vCPUs (AMD EPYC, Intel Xeon).", "r²SCAN relaxation in our DFT code, 4 runs (238 to 264 atoms): 593 to 1,509 s each on 16 vCPUs (AMD EPYC).", "r²SCAN single point in our DFT code, 4 runs (238 to 264 atoms): 1,022 to 3,203 s each on 16 vCPUs (AMD EPYC, Intel Xeon)."]}